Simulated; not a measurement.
{"material": "Al in Ta at 800 K", "family": "solutes at the grain boundaries of liners, plugs and other chip metals", "design": {"metal": "Ta", "solute": "Al", "kelvin": 800}, "subject": "A solute's segregation to high-angle grain boundaries of a metal", "method": "The DFT code: r²SCAN with PAW at 420 eV and Gaussian smearing of 0.2 eV, extrapolated to none, with spin where the host is Co, and a starting spin on solutes that may keep one. One solute lies in a crystal of 96 to 128 atoms, or at one of three high-angle boundaries in a periodic bicrystal of 80 to 112. The learned potential PET-OMat (or PET-MAD, for Ti, and for O and F in Co, Mo and W) picks up to four sites at each, and DFT relaxes them. The boundaries' widths, the harmonic vibrations and the thermal expansion come from such a potential. White and Coghlan's isotherm combines the sites. Each energy is corrected, from DFT's stress, for the strain that the cell would release if the grain could swell or the boundary widen. The boundary's stiffness is the potential's.", "check_against_measurements": {"summary": "No usable free energy of one solute was found measured in any of these metals, so the checks are on others. On fourteen pairs in Cu, Ni, Al, Pt and Nb, the change between two solutes was 0.28 eV off, against 0.46 for predicting no change, and on ten in Fe it was 0.55 against 0.35, mostly since P and S were 1.1 and 0.7 eV too strong, with nearly every large change in the right direction. The measured values were about 0.6 of ours, so the error grows with the strength. Four pairs in hcp metals were checked, which is too few for a verdict. Ca and Y in Mg (−0.37 and −0.25 eV) were near the −0.32 and −0.27 that we derived from single boundaries' profiles (Mouhib 2024, whose own value from the peak is about −0.16, and Robson 2016). Co and Cr in Zr were too strong by 1.2 and 0.5 eV, against tracer diffusion's −0.07 and 0 (Corvalán Moya 2007), and the cause is unchecked. In an as-grown Ru film, which needn't be at equilibrium, one impurity that segregates in our calculation wasn't enriched at the boundaries (Wang and co-workers). Nothing checks the deepest site or the added volume, and the clean boundaries' energies, which the reports print, failed a check against hot metals, by threefold in W and Mo.", "properties": {"free energy of segregation to the boundaries": {"bar": "unchecked", "least_change_taken_as_resolved": "0.7 eV"}}, "failed": {"a clean boundary's energy": "an error in a change of 0.60 in the logarithm, against a bar of 0.30 and 0.50 for predicting no change"}}, "limits": "Three ordered boundaries stand for a polycrystal's. The sites fill independently, so solutes neither attract nor repel one another, beyond their own images 5 to 10 Å away. Whether the solute would dissolve or precipitate isn't tested. A site is set aside if the boundary rebuilds around it and stays so without the solute. In the small cell one grain can slide about 1 Å towards a solute. Such sites are kept, and their number is rough. A solute with no preference comes out near −0.05 eV, since the sites that are counted can make several monolayers. The boundaries in Ti, hcp Co and Au include twins or other boundaries of low energy, since some that are more general rebuild in the potential. r²SCAN in the DFT code gives hcp Co a fault of −75 mJ/m², against a measured 27 (Korner 1983), and magnetises Pd, which is held nonmagnetic here. The causes are unchecked. A solute with spin starts from one state in each cell, and no lower one is sought. In test cells of non-magnetic metals, of which only Cu's had a grain boundary, other starts lowered none by more than 0.13 eV, except Co in Au (0.7 eV). At the twist boundaries of Ti and hcp Co, the k-mesh lacks some of the cell's symmetry along its long axis, which the DFT code may warn of. The effect wasn't measured.", "values": [{"property": "volume that one dissolved atom adds", "value": -2.12, "unit": "Å³"}, {"property": "free energy of segregation to the boundaries", "value": -0.696, "unit": "eV"}, {"property": "segregation energy at the deepest site that was calculated", "value": -0.896, "unit": "eV"}], "free_energy_of_segregation_eV_by_kelvin": {"400": -0.661, "500": -0.672, "600": -0.682, "700": -0.69, "800": -0.696, "900": -0.702}, "report": "Ta is bcc here, with a = 3.305 Å and a bulk modulus of 202 GPa.\nIn the grain, Al (in place of one Ta, 14 neighbours at 2.88–3.30 Å and the next at 4.67) changes the volume by -2.12 Å³, or -12% of one Ta atom's. The learned potential PET-OMat relaxed that cell, and r²SCAN relaxed it further.\nThe energy to move one Al from the grain to each site, without vibrations, so that a negative one attracts it. The learned potential PET-OMat picked and first relaxed these sites, and r²SCAN in the DFT code relaxed them further wherever its forces asked for that. A site's number names a place in that clean boundary, and is the same for every solute in this metal. Its count can take in other sites that are nearly alike.\n  Σ11(332) tilt, clean 1.24 J/m² at 0 K:\n    -0.90 eV, counted as 7.8 sites/nm² (in place of one Ta, 0.1 Å from site 1, with like sites only 3.05 Å apart, 12 neighbours at 2.65–3.22 Å and the next at 4.39)\n  Σ5(310) tilt, clean 1.55 J/m² at 0 K:\n    -0.46 eV, counted as 11.6 sites/nm² (in place of one Ta, 0.3 Å from site 2, 11 neighbours at 2.71–3.36 Å and the next at 3.89)\n    -0.11 eV, counted as 11.6 sites/nm² (in place of one Ta, 0.2 Å from site 3, 13 neighbours at 2.78–3.46 Å and the next at 3.94)\n    Sites that the potential put higher, and whose DFT gave no result: 1.\n  Σ5(210) tilt, clean 1.50 J/m² at 0 K:\n    -0.62 eV, counted as 4.1 sites/nm² (in place of one Ta, 0.1 Å from site 2, 12 neighbours at 2.73–3.30 Å and the next at 4.44)\n    -0.53 eV, counted as 4.1 sites/nm² (in place of one Ta, 0.3 Å from site 4, 12 neighbours at 2.70–3.28 Å and the next at 4.19)\n    -0.46 eV, counted as 4.1 sites/nm² (in place of one Ta, 0.3 Å from site 4, 12 neighbours at 2.70–3.29 Å and the next at 4.19)\n    -0.17 eV, counted as 4.1 sites/nm² (interstitial, 10 neighbours at 2.55–3.08 Å and the next at 4.08)\nTo the three boundaries together, at 800 K and a quarter of a monolayer, the free energy of segregation is -0.70 eV. It would be -0.61 without the vibrations and thermal expansion, which are the learned potential's, on the structures that it relaxed.\nThe isotherm gives every solute a lone atom's energy, even on neighbouring sites. If only every second one could fill where like sites are marked as close, and no site but those listed, the free energy would be -0.59 eV.", "cells": [{"cell": "clean grain", "k_mesh": [4, 4, 4], "energy_eV": -1272872.4726593425, "stress_GPa": [[-0.051, 0.0, -0.0], [0.0, -0.051, 0.0], [-0.0, 0.0, -0.051]], "total_site_moment_bohr_magnetons": 0.0, "start_made_by": "the ideal lattice", "start_angstrom": {"symbols": ["Ta", "Ta", "Ta", "Ta", "Ta", "Ta", "Ta", "Ta", "Ta", "Ta", "Ta", "Ta", "Ta", "Ta", "Ta", "Ta", "Ta", "Ta", "Ta", "Ta", "Ta", "Ta", "Ta", "Ta", "Ta", "Ta", "Ta", "Ta", "Ta", "Ta", "Ta", "Ta", "Ta", "Ta", "Ta", "Ta", "Ta", "Ta", "Ta", "Ta", "Ta", "Ta", "Ta", "Ta", "Ta", "Ta", "Ta", "Ta", "Ta", "Ta", "Ta", "Ta", "Ta", "Ta", "Ta", "Ta", "Ta", "Ta", "Ta", "Ta", "Ta", "Ta", "Ta", "Ta", "Ta", "Ta", "Ta", "Ta", "Ta", "Ta", "Ta", "Ta", "Ta", "Ta", "Ta", "Ta", "Ta", "Ta", "Ta", "Ta", "Ta", "Ta", "Ta", "Ta", "Ta", "Ta", "Ta", "Ta", "Ta", "Ta", "Ta", "Ta", "Ta", "Ta", "Ta", "Ta", "Ta", "Ta", "Ta", "Ta", "Ta", "Ta", "Ta", "Ta", "Ta", "Ta", "Ta", "Ta", "Ta", "Ta", "Ta", "Ta", "Ta", "Ta", "Ta", "Ta", "Ta", "Ta", "Ta", "Ta", "Ta", "Ta", "Ta", "Ta", "Ta", "Ta", "Ta", "Ta"], "cell": [[13.2208, 0.0, 0.0], [0.0, 13.2208, 0.0], [0.0, 0.0, 13.2208]], "positions": [[0.0, 0.0, 0.0], [1.6526, 1.6526, 1.6526], [0.0, 0.0, 3.3052], [1.6526, 1.6526, 4.9578], [0.0, 0.0, 6.6104], [1.6526, 1.6526, 8.263], [0.0, 0.0, 9.9156], [1.6526, 1.6526, 11.5682], [0.0, 3.3052, 0.0], [1.6526, 4.9578, 1.6526], [0.0, 3.3052, 3.3052], [1.6526, 4.9578, 4.9578], [0.0, 3.3052, 6.6104], [1.6526, 4.9578, 8.263], [0.0, 3.3052, 9.9156], [1.6526, 4.9578, 11.5682], [0.0, 6.6104, 0.0], [1.6526, 8.263, 1.6526], [0.0, 6.6104, 3.3052], [1.6526, 8.263, 4.9578], [0.0, 6.6104, 6.6104], [1.6526, 8.263, 8.263], [0.0, 6.6104, 9.9156], [1.6526, 8.263, 11.5682], [0.0, 9.9156, 0.0], [1.6526, 11.5682, 1.6526], [0.0, 9.9156, 3.3052], [1.6526, 11.5682, 4.9578], [0.0, 9.9156, 6.6104], [1.6526, 11.5682, 8.263], [0.0, 9.9156, 9.9156], [1.6526, 11.5682, 11.5682], [3.3052, 0.0, 0.0], [4.9578, 1.6526, 1.6526], [3.3052, 0.0, 3.3052], [4.9578, 1.6526, 4.9578], [3.3052, 0.0, 6.6104], [4.9578, 1.6526, 8.263], [3.3052, 0.0, 9.9156], [4.9578, 1.6526, 11.5682], [3.3052, 3.3052, 0.0], [4.9578, 4.9578, 1.6526], [3.3052, 3.3052, 3.3052], [4.9578, 4.9578, 4.9578], [3.3052, 3.3052, 6.6104], [4.9578, 4.9578, 8.263], [3.3052, 3.3052, 9.9156], [4.9578, 4.9578, 11.5682], [3.3052, 6.6104, 0.0], [4.9578, 8.263, 1.6526], [3.3052, 6.6104, 3.3052], [4.9578, 8.263, 4.9578], [3.3052, 6.6104, 6.6104], [4.9578, 8.263, 8.263], [3.3052, 6.6104, 9.9156], [4.9578, 8.263, 11.5682], [3.3052, 9.9156, 0.0], [4.9578, 11.5682, 1.6526], [3.3052, 9.9156, 3.3052], [4.9578, 11.5682, 4.9578], [3.3052, 9.9156, 6.6104], [4.9578, 11.5682, 8.263], [3.3052, 9.9156, 9.9156], [4.9578, 11.5682, 11.5682], [6.6104, 0.0, 0.0], [8.263, 1.6526, 1.6526], [6.6104, 0.0, 3.3052], [8.263, 1.6526, 4.9578], [6.6104, 0.0, 6.6104], [8.263, 1.6526, 8.263], [6.6104, 0.0, 9.9156], [8.263, 1.6526, 11.5682], [6.6104, 3.3052, 0.0], [8.263, 4.9578, 1.6526], [6.6104, 3.3052, 3.3052], [8.263, 4.9578, 4.9578], [6.6104, 3.3052, 6.6104], [8.263, 4.9578, 8.263], [6.6104, 3.3052, 9.9156], [8.263, 4.9578, 11.5682], [6.6104, 6.6104, 0.0], [8.263, 8.263, 1.6526], [6.6104, 6.6104, 3.3052], [8.263, 8.263, 4.9578], [6.6104, 6.6104, 6.6104], [8.263, 8.263, 8.263], [6.6104, 6.6104, 9.9156], [8.263, 8.263, 11.5682], [6.6104, 9.9156, 0.0], [8.263, 11.5682, 1.6526], [6.6104, 9.9156, 3.3052], [8.263, 11.5682, 4.9578], [6.6104, 9.9156, 6.6104], [8.263, 11.5682, 8.263], [6.6104, 9.9156, 9.9156], [8.263, 11.5682, 11.5682], [9.9156, 0.0, 0.0], [11.5682, 1.6526, 1.6526], [9.9156, 0.0, 3.3052], [11.5682, 1.6526, 4.9578], [9.9156, 0.0, 6.6104], [11.5682, 1.6526, 8.263], [9.9156, 0.0, 9.9156], [11.5682, 1.6526, 11.5682], [9.9156, 3.3052, 0.0], [11.5682, 4.9578, 1.6526], [9.9156, 3.3052, 3.3052], [11.5682, 4.9578, 4.9578], [9.9156, 3.3052, 6.6104], [11.5682, 4.9578, 8.263], [9.9156, 3.3052, 9.9156], [11.5682, 4.9578, 11.5682], [9.9156, 6.6104, 0.0], [11.5682, 8.263, 1.6526], [9.9156, 6.6104, 3.3052], [11.5682, 8.263, 4.9578], [9.9156, 6.6104, 6.6104], [11.5682, 8.263, 8.263], [9.9156, 6.6104, 9.9156], [11.5682, 8.263, 11.5682], [9.9156, 9.9156, 0.0], [11.5682, 11.5682, 1.6526], [9.9156, 9.9156, 3.3052], [11.5682, 11.5682, 4.9578], [9.9156, 9.9156, 6.6104], [11.5682, 11.5682, 8.263], [9.9156, 9.9156, 9.9156], [11.5682, 11.5682, 11.5682]]}, "relaxed_by_dft_angstrom": {"symbols": ["Ta", "Ta", "Ta", "Ta", "Ta", "Ta", "Ta", "Ta", "Ta", "Ta", "Ta", "Ta", "Ta", "Ta", "Ta", "Ta", "Ta", "Ta", "Ta", "Ta", "Ta", "Ta", "Ta", "Ta", "Ta", "Ta", "Ta", "Ta", "Ta", "Ta", "Ta", "Ta", "Ta", "Ta", "Ta", "Ta", "Ta", "Ta", "Ta", "Ta", "Ta", "Ta", "Ta", "Ta", "Ta", "Ta", "Ta", "Ta", "Ta", "Ta", "Ta", "Ta", "Ta", "Ta", "Ta", "Ta", "Ta", "Ta", "Ta", "Ta", "Ta", "Ta", "Ta", "Ta", "Ta", "Ta", "Ta", "Ta", "Ta", "Ta", "Ta", "Ta", "Ta", "Ta", "Ta", "Ta", "Ta", "Ta", "Ta", "Ta", "Ta", "Ta", "Ta", "Ta", "Ta", "Ta", "Ta", "Ta", "Ta", "Ta", "Ta", "Ta", "Ta", "Ta", "Ta", "Ta", "Ta", "Ta", "Ta", "Ta", "Ta", "Ta", "Ta", "Ta", "Ta", "Ta", "Ta", "Ta", "Ta", "Ta", "Ta", "Ta", "Ta", "Ta", "Ta", "Ta", "Ta", "Ta", "Ta", "Ta", "Ta", "Ta", "Ta", "Ta", "Ta", "Ta", "Ta", "Ta"], "cell": [[13.2208, 0.0, 0.0], [0.0, 13.2208, 0.0], [0.0, 0.0, 13.2208]], "positions": [[-0.0, -0.0, -0.0], [1.6526, 1.6526, 1.6526], [-0.0, -0.0, 3.3052], [1.6526, 1.6526, 4.9578], [-0.0, -0.0, 6.6104], [1.6526, 1.6526, 8.263], [-0.0, -0.0, 9.9156], [1.6526, 1.6526, 11.5682], [-0.0, 3.3052, -0.0], [1.6526, 4.9578, 1.6526], [-0.0, 3.3052, 3.3052], [1.6526, 4.9578, 4.9578], [-0.0, 3.3052, 6.6104], [1.6526, 4.9578, 8.263], [-0.0, 3.3052, 9.9156], [1.6526, 4.9578, 11.5682], [-0.0, 6.6104, -0.0], [1.6526, 8.263, 1.6526], [-0.0, 6.6104, 3.3052], [1.6526, 8.263, 4.9578], [-0.0, 6.6104, 6.6104], [1.6526, 8.263, 8.263], [-0.0, 6.6104, 9.9156], [1.6526, 8.263, 11.5682], [-0.0, 9.9156, -0.0], [1.6526, 11.5682, 1.6526], [-0.0, 9.9156, 3.3052], [1.6526, 11.5682, 4.9578], [-0.0, 9.9156, 6.6104], [1.6526, 11.5682, 8.263], [-0.0, 9.9156, 9.9156], [1.6526, 11.5682, 11.5682], [3.3052, -0.0, -0.0], [4.9578, 1.6526, 1.6526], [3.3052, -0.0, 3.3052], [4.9578, 1.6526, 4.9578], [3.3052, -0.0, 6.6104], [4.9578, 1.6526, 8.263], [3.3052, -0.0, 9.9156], [4.9578, 1.6526, 11.5682], [3.3052, 3.3052, -0.0], [4.9578, 4.9578, 1.6526], [3.3052, 3.3052, 3.3052], [4.9578, 4.9578, 4.9578], [3.3052, 3.3052, 6.6104], [4.9578, 4.9578, 8.263], [3.3052, 3.3052, 9.9156], [4.9578, 4.9578, 11.5682], [3.3052, 6.6104, -0.0], [4.9578, 8.263, 1.6526], [3.3052, 6.6104, 3.3052], [4.9578, 8.263, 4.9578], [3.3052, 6.6104, 6.6104], [4.9578, 8.263, 8.263], [3.3052, 6.6104, 9.9156], [4.9578, 8.263, 11.5682], [3.3052, 9.9156, -0.0], [4.9578, 11.5682, 1.6526], [3.3052, 9.9156, 3.3052], [4.9578, 11.5682, 4.9578], [3.3052, 9.9156, 6.6104], [4.9578, 11.5682, 8.263], [3.3052, 9.9156, 9.9156], [4.9578, 11.5682, 11.5682], [6.6104, -0.0, -0.0], [8.263, 1.6526, 1.6526], [6.6104, -0.0, 3.3052], [8.263, 1.6526, 4.9578], [6.6104, -0.0, 6.6104], [8.263, 1.6526, 8.263], [6.6104, -0.0, 9.9156], [8.263, 1.6526, 11.5682], [6.6104, 3.3052, -0.0], [8.263, 4.9578, 1.6526], [6.6104, 3.3052, 3.3052], [8.263, 4.9578, 4.9578], [6.6104, 3.3052, 6.6104], [8.263, 4.9578, 8.263], [6.6104, 3.3052, 9.9156], [8.263, 4.9578, 11.5682], [6.6104, 6.6104, -0.0], [8.263, 8.263, 1.6526], [6.6104, 6.6104, 3.3052], [8.263, 8.263, 4.9578], [6.6104, 6.6104, 6.6104], [8.263, 8.263, 8.263], [6.6104, 6.6104, 9.9156], [8.263, 8.263, 11.5682], [6.6104, 9.9156, -0.0], [8.263, 11.5682, 1.6526], [6.6104, 9.9156, 3.3052], [8.263, 11.5682, 4.9578], [6.6104, 9.9156, 6.6104], [8.263, 11.5682, 8.263], [6.6104, 9.9156, 9.9156], [8.263, 11.5682, 11.5682], [9.9156, -0.0, -0.0], [11.5682, 1.6526, 1.6526], [9.9156, -0.0, 3.3052], [11.5682, 1.6526, 4.9578], [9.9156, -0.0, 6.6104], [11.5682, 1.6526, 8.263], [9.9156, -0.0, 9.9156], [11.5682, 1.6526, 11.5682], [9.9156, 3.3052, -0.0], [11.5682, 4.9578, 1.6526], [9.9156, 3.3052, 3.3052], [11.5682, 4.9578, 4.9578], [9.9156, 3.3052, 6.6104], [11.5682, 4.9578, 8.263], [9.9156, 3.3052, 9.9156], [11.5682, 4.9578, 11.5682], [9.9156, 6.6104, -0.0], [11.5682, 8.263, 1.6526], [9.9156, 6.6104, 3.3052], [11.5682, 8.263, 4.9578], [9.9156, 6.6104, 6.6104], [11.5682, 8.263, 8.263], [9.9156, 6.6104, 9.9156], [11.5682, 8.263, 11.5682], [9.9156, 9.9156, -0.0], [11.5682, 11.5682, 1.6526], [9.9156, 9.9156, 3.3052], [11.5682, 11.5682, 4.9578], [9.9156, 9.9156, 6.6104], [11.5682, 11.5682, 8.263], [9.9156, 9.9156, 9.9156], [11.5682, 11.5682, 11.5682]]}}, {"cell": "grain with one Al", "site": "in place of one Ta, 14 neighbours at 2.88–3.30 Å and the next at 4.67", "energy_from_the_grain_eV": 0.0, "k_mesh": [4, 4, 4], "energy_eV": -1263468.991173982, "stress_GPa": [[0.1346, -0.0, -0.0], [-0.0, 0.1346, -0.0], [-0.0, -0.0, 0.1346]], "total_site_moment_bohr_magnetons": 0.0, "start_made_by": "relaxation in the learned potential PET-OMat", "start_angstrom": {"symbols": ["Al", "Ta", "Ta", "Ta", "Ta", "Ta", "Ta", "Ta", "Ta", "Ta", "Ta", "Ta", "Ta", "Ta", "Ta", "Ta", "Ta", "Ta", "Ta", "Ta", "Ta", "Ta", "Ta", "Ta", "Ta", "Ta", "Ta", "Ta", "Ta", "Ta", "Ta", "Ta", "Ta", "Ta", "Ta", "Ta", "Ta", "Ta", "Ta", "Ta", "Ta", "Ta", "Ta", "Ta", "Ta", "Ta", "Ta", "Ta", "Ta", "Ta", "Ta", "Ta", "Ta", "Ta", "Ta", "Ta", "Ta", "Ta", "Ta", "Ta", "Ta", "Ta", "Ta", "Ta", "Ta", "Ta", "Ta", "Ta", "Ta", "Ta", "Ta", "Ta", "Ta", "Ta", "Ta", "Ta", "Ta", "Ta", "Ta", "Ta", "Ta", "Ta", "Ta", "Ta", "Ta", "Ta", "Ta", "Ta", "Ta", "Ta", "Ta", "Ta", "Ta", "Ta", "Ta", "Ta", "Ta", "Ta", "Ta", "Ta", "Ta", "Ta", "Ta", "Ta", "Ta", "Ta", "Ta", "Ta", "Ta", "Ta", "Ta", "Ta", "Ta", "Ta", "Ta", "Ta", "Ta", "Ta", "Ta", "Ta", "Ta", "Ta", "Ta", "Ta", "Ta", "Ta", "Ta", "Ta"], "cell": [[13.2208, 0.0, 0.0], [0.0, 13.2208, 0.0], [0.0, 0.0, 13.2208]], "positions": [[0.000457, 0.001355, 0.004553], [1.657757, 1.658655, 1.661853], [0.000457, 0.001355, 3.300511], [1.649397, 1.650295, 4.946165], [0.000457, 0.001355, 6.614953], [1.649397, 1.650295, 8.283741], [0.000457, 0.001355, 9.929395], [1.657757, 1.658655, 11.568053], [0.000457, 3.297313, 0.004553], [1.649397, 4.942967, 1.653492], [0.000457, 3.304768, 3.307965], [1.652466, 4.960979, 4.964176], [0.000457, 3.299615, 6.614953], [1.652466, 4.960979, 8.26573], [0.000457, 3.304768, 9.921941], [1.649397, 4.942967, 11.576413], [0.000457, 6.611755, 0.004553], [1.649397, 8.280543, 1.653492], [0.000457, 6.611755, 3.302812], [1.652466, 8.262532, 4.964176], [0.000457, 6.611755, 6.614953], [1.652466, 8.262532, 8.26573], [0.000457, 6.611755, 9.927093], [1.649397, 8.280543, 11.576413], [0.000457, 9.926197, 0.004553], [1.657757, 11.564856, 1.661853], [0.000457, 9.918743, 3.307965], [1.649397, 11.573216, 4.946165], [0.000457, 9.923896, 6.614953], [1.649397, 11.573216, 8.283741], [0.000457, 9.918743, 9.921941], [1.657757, 11.564856, 11.568053], [3.296415, 0.001355, 0.004553], [4.942069, 1.650295, 1.653492], [3.303869, 0.001355, 3.307965], [4.96008, 1.653364, 4.964176], [3.298717, 0.001355, 6.614953], [4.96008, 1.653364, 8.26573], [3.303869, 0.001355, 9.921941], [4.942069, 1.650295, 11.576413], [3.303869, 3.304768, 0.004553], [4.96008, 4.960979, 1.656562], [3.314614, 3.315512, 3.31871], [4.958277, 4.959175, 4.962372], [3.30018, 3.301078, 6.614953], [4.958277, 4.959175, 8.267533], [3.314614, 3.315512, 9.911196], [4.96008, 4.960979, 11.573344], [3.298717, 6.611755, 0.004553], [4.96008, 8.262532, 1.656562], [3.30018, 6.611755, 3.304275], [4.958277, 8.264336, 4.962372], [3.305693, 6.611755, 6.614953], [4.958277, 8.264336, 8.267533], [3.30018, 6.611755, 9.92563], [4.96008, 8.262532, 11.573344], [3.303869, 9.918743, 0.004553], [4.942069, 11.573216, 1.653492], [3.314614, 9.907998, 3.31871], [4.96008, 11.570147, 4.964176], [3.30018, 9.922433, 6.614953], [4.96008, 11.570147, 8.26573], [3.314614, 9.907998, 9.911196], [4.942069, 11.573216, 11.576413], [6.610857, 0.001355, 0.004553], [8.279645, 1.650295, 1.653492], [6.610857, 0.001355, 3.302812], [8.261634, 1.653364, 4.964176], [6.610857, 0.001355, 6.614953], [8.261634, 1.653364, 8.26573], [6.610857, 0.001355, 9.927093], [8.279645, 1.650295, 11.576413], [6.610857, 3.299615, 0.004553], [8.261634, 4.960979, 1.656562], [6.610857, 3.301078, 3.304275], [8.263438, 4.959175, 4.962372], [6.610857, 3.306591, 6.614953], [8.263438, 4.959175, 8.267533], [6.610857, 3.301078, 9.92563], [8.261634, 4.960979, 11.573344], [6.610857, 6.611755, 0.004553], [8.261634, 8.262532, 1.656562], [6.610857, 6.611755, 3.309789], [8.263438, 8.264336, 4.962372], [6.610857, 6.611755, 6.614953], [8.263438, 8.264336, 8.267533], [6.610857, 6.611755, 9.920117], [8.261634, 8.262532, 11.573344], [6.610857, 9.923896, 0.004553], [8.279645, 11.573216, 1.653492], [6.610857, 9.922433, 3.304275], [8.261634, 11.570147, 4.964176], [6.610857, 9.91692, 6.614953], [8.261634, 11.570147, 8.26573], [6.610857, 9.922433, 9.92563], [8.279645, 11.573216, 11.576413], [9.925299, 0.001355, 0.004553], [11.563957, 1.658655, 1.661853], [9.917845, 0.001355, 3.307965], [11.572318, 1.650295, 4.946165], [9.922998, 0.001355, 6.614953], [11.572318, 1.650295, 8.283741], [9.917845, 0.001355, 9.921941], [11.563957, 1.658655, 11.568053], [9.917845, 3.304768, 0.004553], [11.572318, 4.942967, 1.653492], [9.9071, 3.315512, 3.31871], [11.569249, 4.960979, 4.964176], [9.921535, 3.301078, 6.614953], [11.569249, 4.960979, 8.26573], [9.9071, 3.315512, 9.911196], [11.572318, 4.942967, 11.576413], [9.922998, 6.611755, 0.004553], [11.572318, 8.280543, 1.653492], [9.921535, 6.611755, 3.304275], [11.569249, 8.262532, 4.964176], [9.916022, 6.611755, 6.614953], [11.569249, 8.262532, 8.26573], [9.921535, 6.611755, 9.92563], [11.572318, 8.280543, 11.576413], [9.917845, 9.918743, 0.004553], [11.563957, 11.564856, 1.661853], [9.9071, 9.907998, 3.31871], [11.572318, 11.573216, 4.946165], [9.921535, 9.922433, 6.614953], [11.572318, 11.573216, 8.283741], [9.9071, 9.907998, 9.911196], [11.563957, 11.564856, 11.568053]]}, "relaxed_by_dft_angstrom": {"symbols": ["Al", "Ta", "Ta", "Ta", "Ta", "Ta", "Ta", "Ta", "Ta", "Ta", "Ta", "Ta", "Ta", "Ta", "Ta", "Ta", "Ta", "Ta", "Ta", "Ta", "Ta", "Ta", "Ta", "Ta", "Ta", "Ta", "Ta", "Ta", "Ta", "Ta", "Ta", "Ta", "Ta", "Ta", "Ta", "Ta", "Ta", "Ta", "Ta", "Ta", "Ta", "Ta", "Ta", "Ta", "Ta", "Ta", "Ta", "Ta", "Ta", "Ta", "Ta", "Ta", "Ta", "Ta", "Ta", "Ta", "Ta", "Ta", "Ta", "Ta", "Ta", "Ta", "Ta", "Ta", "Ta", "Ta", "Ta", "Ta", "Ta", "Ta", "Ta", "Ta", "Ta", "Ta", "Ta", "Ta", "Ta", "Ta", "Ta", "Ta", "Ta", "Ta", "Ta", "Ta", "Ta", "Ta", "Ta", "Ta", "Ta", "Ta", "Ta", "Ta", "Ta", "Ta", "Ta", "Ta", "Ta", "Ta", "Ta", "Ta", "Ta", "Ta", "Ta", "Ta", "Ta", "Ta", "Ta", "Ta", "Ta", "Ta", "Ta", "Ta", "Ta", "Ta", "Ta", "Ta", "Ta", "Ta", "Ta", "Ta", "Ta", "Ta", "Ta", "Ta", "Ta", "Ta", "Ta", "Ta"], "cell": [[13.2208, 0.0, 0.0], [0.0, 13.2208, 0.0], [0.0, 0.0, 13.2208]], "positions": [[0.000457, 0.001355, 0.004553], [1.664418, 1.665316, 1.668513], [0.000457, 0.001355, 3.303072], [1.649792, 1.65069, 4.951476], [0.000457, 0.001355, 6.614953], [1.649792, 1.65069, 8.278429], [0.000457, 0.001355, 9.926834], [1.664418, 1.665316, 11.561392], [0.000457, 3.299874, 0.004553], [1.649792, 4.948279, 1.653888], [0.000457, 3.305607, 3.308804], [1.651049, 4.95911, 4.962307], [0.000457, 3.302856, 6.614953], [1.651049, 4.95911, 8.267598], [0.000457, 3.305607, 9.921102], [1.649792, 4.948279, 11.576018], [0.000457, 6.611755, 0.004553], [1.649792, 8.275232, 1.653888], [0.000457, 6.611755, 3.306054], [1.651049, 8.264401, 4.962307], [0.000457, 6.611755, 6.614953], [1.651049, 8.264401, 8.267598], [0.000457, 6.611755, 9.923852], [1.649792, 8.275232, 11.576018], [0.000457, 9.923636, 0.004553], [1.664418, 11.558195, 1.668513], [0.000457, 9.917904, 3.308804], [1.649792, 11.57282, 4.951476], [0.000457, 9.920654, 6.614953], [1.649792, 11.57282, 8.278429], [0.000457, 9.917904, 9.921102], [1.664418, 11.558195, 11.561392], [3.298976, 0.001355, 0.004553], [4.947381, 1.65069, 1.653888], [3.304709, 0.001355, 3.308804], [4.958212, 1.651947, 4.962307], [3.301958, 0.001355, 6.614953], [4.958212, 1.651947, 8.267598], [3.304709, 0.001355, 9.921102], [4.947381, 1.65069, 11.576018], [3.304709, 3.305607, 0.004553], [4.958212, 4.95911, 1.655144], [3.311068, 3.311966, 3.315163], [4.957977, 4.958875, 4.962072], [3.297652, 3.29855, 6.614953], [4.957977, 4.958875, 8.267833], [3.311068, 3.311966, 9.914742], [4.958212, 4.95911, 11.574762], [3.301958, 6.611755, 0.004553], [4.958212, 8.264401, 1.655144], [3.297652, 6.611755, 3.301748], [4.957977, 8.264636, 4.962072], [3.311538, 6.611755, 6.614953], [4.957977, 8.264636, 8.267833], [3.297652, 6.611755, 9.928158], [4.958212, 8.264401, 11.574762], [3.304709, 9.917904, 0.004553], [4.947381, 11.57282, 1.653888], [3.311068, 9.911545, 3.315163], [4.958212, 11.571564, 4.962307], [3.297652, 9.924961, 6.614953], [4.958212, 11.571564, 8.267598], [3.311068, 9.911545, 9.914742], [4.947381, 11.57282, 11.576018], [6.610857, 0.001355, 0.004553], [8.274334, 1.65069, 1.653888], [6.610857, 0.001355, 3.306054], [8.263503, 1.651947, 4.962307], [6.610857, 0.001355, 6.614953], [8.263503, 1.651947, 8.267598], [6.610857, 0.001355, 9.923852], [8.274334, 1.65069, 11.576018], [6.610857, 3.302856, 0.004553], [8.263503, 4.95911, 1.655144], [6.610857, 3.29855, 3.301748], [8.263738, 4.958875, 4.962072], [6.610857, 3.312436, 6.614953], [8.263738, 4.958875, 8.267833], [6.610857, 3.29855, 9.928158], [8.263503, 4.95911, 11.574762], [6.610857, 6.611755, 0.004553], [8.263503, 8.264401, 1.655144], [6.610857, 6.611755, 3.315633], [8.263738, 8.264636, 4.962072], [6.610857, 6.611755, 6.614953], [8.263738, 8.264636, 8.267833], [6.610857, 6.611755, 9.914272], [8.263503, 8.264401, 11.574762], [6.610857, 9.920654, 0.004553], [8.274334, 11.57282, 1.653888], [6.610857, 9.924961, 3.301748], [8.263503, 11.571564, 4.962307], [6.610857, 9.911075, 6.614953], [8.263503, 11.571564, 8.267598], [6.610857, 9.924961, 9.928158], [8.274334, 11.57282, 11.576018], [9.922738, 0.001355, 0.004553], [11.557297, 1.665316, 1.668513], [9.917006, 0.001355, 3.308804], [11.571922, 1.65069, 4.951476], [9.919756, 0.001355, 6.614953], [11.571922, 1.65069, 8.278429], [9.917006, 0.001355, 9.921102], [11.557297, 1.665316, 11.561392], [9.917006, 3.305607, 0.004553], [11.571922, 4.948279, 1.653888], [9.910647, 3.311966, 3.315163], [11.570666, 4.95911, 4.962307], [9.924062, 3.29855, 6.614953], [11.570666, 4.95911, 8.267598], [9.910647, 3.311966, 9.914742], [11.571922, 4.948279, 11.576018], [9.919756, 6.611755, 0.004553], [11.571922, 8.275232, 1.653888], [9.924062, 6.611755, 3.301748], [11.570666, 8.264401, 4.962307], [9.910177, 6.611755, 6.614953], [11.570666, 8.264401, 8.267598], [9.924062, 6.611755, 9.928158], [11.571922, 8.275232, 11.576018], [9.917006, 9.917904, 0.004553], [11.557297, 11.558195, 1.668513], [9.910647, 9.911545, 3.315163], [11.571922, 11.57282, 4.951476], [9.924062, 9.924961, 6.614953], [11.571922, 11.57282, 8.278429], [9.910647, 9.911545, 9.914742], [11.557297, 11.558195, 11.561392]]}}, {"cell": "clean Σ11(332) tilt boundary", "k_mesh": [4, 6, 1], "energy_eV": -795537.3763485311, "stress_GPa": [[-1.1712, 0.0, -0.0], [0.0, -0.2354, -0.0], [-0.0, -0.0, 0.5971]], "total_site_moment_bohr_magnetons": 0.0, "start_made_by": "relaxation in the learned potential PET-OMat", "start_angstrom": {"symbols": ["Ta", "Ta", "Ta", "Ta", "Ta", "Ta", "Ta", "Ta", "Ta", "Ta", "Ta", "Ta", "Ta", "Ta", "Ta", "Ta", "Ta", "Ta", "Ta", "Ta", "Ta", "Ta", "Ta", "Ta", "Ta", "Ta", "Ta", "Ta", "Ta", "Ta", "Ta", "Ta", "Ta", "Ta", "Ta", "Ta", "Ta", "Ta", "Ta", "Ta", "Ta", "Ta", "Ta", "Ta", "Ta", "Ta", "Ta", "Ta", "Ta", "Ta", "Ta", "Ta", "Ta", "Ta", "Ta", "Ta", "Ta", "Ta", "Ta", "Ta", "Ta", "Ta", "Ta", "Ta", "Ta", "Ta", "Ta", "Ta", "Ta", "Ta", "Ta", "Ta", "Ta", "Ta", "Ta", "Ta", "Ta", "Ta", "Ta", "Ta"], "cell": [[9.348517, -0.0, 0.0], [0.0, 5.481054, 0.0], [0.0, 0.0, 28.438871]], "positions": [[5.85317, 3.288017, 21.998238], [8.190299, 1.697845, 22.157247], [5.85317, 0.303761, 23.309575], [8.190299, 4.204985, 23.75922], [5.85317, 2.772866, 24.645534], [8.190299, 1.244891, 25.220324], [5.85317, 5.255271, 26.006333], [8.190299, 3.755041, 26.669525], [5.85317, 2.259734, 27.398179], [8.190299, 0.774273, 28.089296], [1.178911, 4.753083, 0.368578], [3.51604, 3.267622, 1.059695], [1.178911, 1.772315, 1.788349], [3.51604, 0.272085, 2.45154], [1.178911, 4.282465, 3.23755], [3.51604, 2.75449, 3.81234], [1.178911, 1.322371, 4.698653], [3.51604, 5.223596, 5.148298], [1.178911, 3.829511, 6.300626], [3.51604, 2.239339, 6.459635], [5.85317, 0.54749, 20.679071], [3.51604, 4.438372, 20.520062], [5.85317, 3.044288, 19.367734], [3.51604, 1.464458, 18.918089], [5.85317, 0.032339, 18.031776], [3.51604, 3.985418, 17.456985], [5.85317, 2.514744, 16.670976], [3.51604, 1.014514, 16.007784], [5.85317, 5.000261, 15.27913], [3.51604, 3.5148, 14.588013], [5.85317, 2.012556, 13.86986], [3.51604, 0.527095, 13.178743], [5.85317, 4.512842, 12.450089], [3.51604, 3.012612, 11.786898], [5.85317, 1.541938, 11.000888], [3.51604, 5.495017, 10.426098], [5.85317, 4.062898, 9.539785], [3.51604, 2.483068, 9.09014], [5.85317, 1.088984, 7.937812], [3.51604, 4.979866, 7.778803], [1.178911, 3.288017, 21.998238], [3.51604, 1.697845, 22.157247], [1.178911, 0.303761, 23.309575], [3.51604, 4.204985, 23.75922], [1.178911, 2.772866, 24.645534], [3.51604, 1.244891, 25.220324], [1.178911, 5.255271, 26.006333], [3.51604, 3.755041, 26.669525], [1.178911, 2.259734, 27.398179], [3.51604, 0.774273, 28.089296], [5.85317, 4.753083, 0.368578], [8.190299, 3.267622, 1.059695], [5.85317, 1.772315, 1.788349], [8.190299, 0.272085, 2.45154], [5.85317, 4.282465, 3.23755], [8.190299, 2.75449, 3.81234], [5.85317, 1.322371, 4.698653], [8.190299, 5.223596, 5.148298], [5.85317, 3.829511, 6.300626], [8.190299, 2.239339, 6.459635], [1.178911, 0.54749, 20.679071], [8.190299, 4.438372, 20.520062], [1.178911, 3.044288, 19.367734], [8.190299, 1.464458, 18.918089], [1.178911, 0.032339, 18.031776], [8.190299, 3.985418, 17.456985], [1.178911, 2.514744, 16.670976], [8.190299, 1.014514, 16.007784], [1.178911, 5.000261, 15.27913], [8.190299, 3.5148, 14.588013], [1.178911, 2.012556, 13.86986], [8.190299, 0.527095, 13.178743], [1.178911, 4.512842, 12.450089], [8.190299, 3.012612, 11.786898], [1.178911, 1.541938, 11.000888], [8.190299, 5.495017, 10.426098], [1.178911, 4.062898, 9.539785], [8.190299, 2.483068, 9.09014], [1.178911, 1.088984, 7.937812], [8.190299, 4.979866, 7.778803]]}, "relaxed_by_dft_angstrom": {"symbols": ["Ta", "Ta", "Ta", "Ta", "Ta", "Ta", "Ta", "Ta", "Ta", "Ta", "Ta", "Ta", "Ta", "Ta", "Ta", "Ta", "Ta", "Ta", "Ta", "Ta", "Ta", "Ta", "Ta", "Ta", "Ta", "Ta", "Ta", "Ta", "Ta", "Ta", "Ta", "Ta", "Ta", "Ta", "Ta", "Ta", "Ta", "Ta", "Ta", "Ta", "Ta", "Ta", "Ta", "Ta", "Ta", "Ta", "Ta", "Ta", "Ta", "Ta", "Ta", "Ta", "Ta", "Ta", "Ta", "Ta", "Ta", "Ta", "Ta", "Ta", "Ta", "Ta", "Ta", "Ta", "Ta", "Ta", "Ta", "Ta", "Ta", "Ta", "Ta", "Ta", "Ta", "Ta", "Ta", "Ta", "Ta", "Ta", "Ta", "Ta"], "cell": [[9.348517, 0.0, 0.0], [0.0, 5.481054, 0.0], [0.0, 0.0, 28.438871]], "positions": [[5.85317, 3.276907, 22.007312], [8.190299, 1.690925, 22.125969], [5.85317, 0.286751, 23.280063], [8.190299, 4.209502, 23.778379], [5.85317, 2.76092, 24.634595], [8.190299, 1.24872, 25.24678], [5.85317, 5.25203, 25.992654], [8.190299, 3.761861, 26.69059], [5.85317, 2.259478, 27.392755], [8.190299, 0.776285, 28.102519], [1.178911, 4.751072, 0.355355], [3.51604, 3.267878, 1.065118], [1.178911, 1.765496, 1.767283], [3.51604, 0.275326, 2.46522], [1.178911, 4.278636, 3.211094], [3.51604, 2.766436, 3.823278], [1.178911, 1.317854, 4.679494], [3.51604, 5.240605, 5.17781], [1.178911, 3.836431, 6.331905], [3.51604, 2.250449, 6.450561], [5.85317, 0.53638, 20.669997], [3.51604, 4.431452, 20.55134], [5.85317, 3.027278, 19.397246], [3.51604, 1.468975, 18.89893], [5.85317, 0.020393, 18.042714], [3.51604, 3.989247, 17.430529], [5.85317, 2.511503, 16.684655], [3.51604, 1.021334, 15.986719], [5.85317, 5.000005, 15.284554], [3.51604, 3.516812, 14.57479], [5.85317, 2.010545, 13.883083], [3.51604, 0.527351, 13.17332], [5.85317, 4.506023, 12.471155], [3.51604, 3.015853, 11.773218], [5.85317, 1.538109, 11.027344], [3.51604, 5.506963, 10.41516], [5.85317, 4.058381, 9.558944], [3.51604, 2.500078, 9.060628], [5.85317, 1.095904, 7.906533], [3.51604, 4.990976, 7.787877], [1.178911, 3.276907, 22.007312], [3.51604, 1.690925, 22.125969], [1.178911, 0.286751, 23.280063], [3.51604, 4.209502, 23.778379], [1.178911, 2.76092, 24.634595], [3.51604, 1.24872, 25.24678], [1.178911, 5.25203, 25.992654], [3.51604, 3.761861, 26.69059], [1.178911, 2.259478, 27.392755], [3.51604, 0.776285, 28.102519], [5.85317, 4.751072, 0.355355], [8.190299, 3.267878, 1.065118], [5.85317, 1.765496, 1.767283], [8.190299, 0.275326, 2.46522], [5.85317, 4.278636, 3.211094], [8.190299, 2.766436, 3.823278], [5.85317, 1.317854, 4.679494], [8.190299, 5.240605, 5.17781], [5.85317, 3.836431, 6.331905], [8.190299, 2.250449, 6.450561], [1.178911, 0.53638, 20.669997], [8.190299, 4.431452, 20.55134], [1.178911, 3.027278, 19.397246], [8.190299, 1.468975, 18.89893], [1.178911, 0.020393, 18.042714], [8.190299, 3.989247, 17.430529], [1.178911, 2.511503, 16.684655], [8.190299, 1.021334, 15.986719], [1.178911, 5.000005, 15.284554], [8.190299, 3.516812, 14.57479], [1.178911, 2.010545, 13.883083], [8.190299, 0.527351, 13.17332], [1.178911, 4.506023, 12.471155], [8.190299, 3.015853, 11.773218], [1.178911, 1.538109, 11.027344], [8.190299, 5.506963, 10.41516], [1.178911, 4.058381, 9.558944], [8.190299, 2.500078, 9.060628], [1.178911, 1.095904, 7.906533], [8.190299, 4.990976, 7.787877]]}}, {"cell": "Σ11(332) tilt boundary with one Al", "site": "in place of one Ta, 0.1 Å from site 1, with like sites only 3.05 Å apart, 12 neighbours at 2.65–3.22 Å and the next at 4.39", "energy_from_the_grain_eV": -0.896, "k_mesh": [4, 6, 1], "energy_eV": -786134.7871091495, "stress_GPa": [[-0.5382, -0.0, -0.0], [-0.0, 0.3291, -0.2806], [-0.0, -0.2806, 1.1457]], "total_site_moment_bohr_magnetons": 0.0, "start_made_by": "relaxation in the learned potential PET-OMat", "start_angstrom": {"symbols": ["Ta", "Ta", "Ta", "Ta", "Ta", "Ta", "Ta", "Ta", "Ta", "Ta", "Ta", "Ta", "Ta", "Ta", "Ta", "Ta", "Ta", "Ta", "Ta", "Ta", "Ta", "Ta", "Ta", "Ta", "Ta", "Ta", "Ta", "Ta", "Ta", "Ta", "Ta", "Ta", "Ta", "Ta", "Ta", "Ta", "Ta", "Ta", "Ta", "Ta", "Ta", "Ta", "Ta", "Ta", "Ta", "Ta", "Ta", "Ta", "Ta", "Ta", "Ta", "Ta", "Ta", "Ta", "Ta", "Ta", "Ta", "Ta", "Ta", "Al", "Ta", "Ta", "Ta", "Ta", "Ta", "Ta", "Ta", "Ta", "Ta", "Ta", "Ta", "Ta", "Ta", "Ta", "Ta", "Ta", "Ta", "Ta", "Ta", "Ta"], "cell": [[9.348517, 0.0, 0.0], [0.0, 5.481054, 0.0], [0.0, 0.0, 28.438871]], "positions": [[5.856427, 3.217164, 21.980263], [8.193998, 1.626803, 22.208683], [5.855596, 0.205434, 23.254902], [8.193998, 4.142465, 23.807], [5.855333, 2.679715, 24.62372], [8.193998, 1.179715, 25.269414], [5.855697, 5.17182, 25.991035], [8.193998, 3.687131, 26.703913], [5.853112, 2.178042, 27.403538], [8.193998, 0.696396, 28.10697], [1.186199, 4.673583, 0.369962], [3.51974, 3.17898, 1.07985], [1.173938, 1.690717, 1.805197], [3.51974, 0.184573, 2.468882], [1.169264, 4.198487, 3.254699], [3.51974, 2.669344, 3.819398], [1.153786, 1.230164, 4.7712], [3.51974, 5.169952, 5.158749], [1.146709, 3.804596, 6.431422], [3.51974, 2.27729, 6.420467], [5.856939, 0.582761, 20.640184], [3.51974, 4.47561, 20.630153], [5.856796, 3.11448, 19.368542], [3.51974, 1.543991, 18.928669], [5.856801, 0.106017, 18.020522], [3.51974, 4.060255, 17.439451], [5.855912, 2.592918, 16.668562], [3.51974, 1.097581, 15.985265], [5.856731, 5.082054, 15.275375], [3.51974, 3.598143, 14.566121], [5.854509, 2.092072, 13.874819], [3.51974, 0.610864, 13.157699], [5.8558, 4.590907, 12.467814], [3.51974, 3.1043, 11.74931], [5.869073, 1.623387, 11.023025], [3.51974, 5.601703, 10.383634], [5.871069, 4.135206, 9.562838], [3.51974, 2.598109, 9.016995], [5.885434, 1.180929, 7.960361], [3.51974, 5.093957, 7.748981], [1.183053, 3.217164, 21.980263], [3.51974, 1.626442, 22.21184], [1.183884, 0.205434, 23.254902], [3.51974, 4.142716, 23.809155], [1.184147, 2.679715, 24.62372], [3.51974, 1.179629, 25.275457], [1.183783, 5.17182, 25.991035], [3.51974, 3.687704, 26.70903], [1.186368, 2.178042, 27.403538], [3.51974, 0.693742, 28.121503], [5.85328, 4.673583, 0.369962], [8.193998, 3.180328, 1.044858], [5.865542, 1.690717, 1.805197], [8.193998, 0.177031, 2.457171], [5.870215, 4.198487, 3.254699], [8.193998, 2.643241, 3.786071], [5.885694, 1.230164, 4.7712], [8.193998, 5.106097, 5.133991], [5.892771, 3.804596, 6.431422], [8.193998, 2.166423, 6.400053], [1.182541, 0.582761, 20.640184], [8.193998, 4.474159, 20.62483], [1.182684, 3.11448, 19.368542], [8.193998, 1.543398, 18.927272], [1.182678, 0.106017, 18.020522], [8.193998, 4.059942, 17.438083], [1.183567, 2.592918, 16.668562], [8.193998, 1.098497, 15.987737], [1.182749, 5.082054, 15.275375], [8.193998, 3.598812, 14.56601], [1.18497, 2.092072, 13.874819], [8.193998, 0.615919, 13.163432], [1.183679, 4.590907, 12.467814], [8.193998, 3.10854, 11.770745], [1.170407, 1.623387, 11.023025], [8.193998, 5.601466, 10.37353], [1.168411, 4.135206, 9.562838], [8.193998, 2.585155, 9.018739], [1.154045, 1.180929, 7.960361], [8.193998, 5.050979, 7.741705]]}, "relaxed_by_dft_angstrom": {"symbols": ["Ta", "Ta", "Ta", "Ta", "Ta", "Ta", "Ta", "Ta", "Ta", "Ta", "Ta", "Ta", "Ta", "Ta", "Ta", "Ta", "Ta", "Ta", "Ta", "Ta", "Ta", "Ta", "Ta", "Ta", "Ta", "Ta", "Ta", "Ta", "Ta", "Ta", "Ta", "Ta", "Ta", "Ta", "Ta", "Ta", "Ta", "Ta", "Ta", "Ta", "Ta", "Ta", "Ta", "Ta", "Ta", "Ta", "Ta", "Ta", "Ta", "Ta", "Ta", "Ta", "Ta", "Ta", "Ta", "Ta", "Ta", "Ta", "Ta", "Al", "Ta", "Ta", "Ta", "Ta", "Ta", "Ta", "Ta", "Ta", "Ta", "Ta", "Ta", "Ta", "Ta", "Ta", "Ta", "Ta", "Ta", "Ta", "Ta", "Ta"], "cell": [[9.348517, 0.0, 0.0], [0.0, 5.481054, 0.0], [0.0, 0.0, 28.438871]], "positions": [[5.85685, 3.245246, 21.993453], [8.193998, 1.658255, 22.178773], [5.855427, 0.236413, 23.273395], [8.193998, 4.158425, 23.805763], [5.854553, 2.70569, 24.634958], [8.193998, 1.193824, 25.259665], [5.856015, 5.189234, 25.998443], [8.193998, 3.700838, 26.699494], [5.855081, 2.189921, 27.409409], [8.193998, 0.702317, 28.109608], [1.184685, 4.674652, 0.373026], [3.51974, 3.187351, 1.090946], [1.178824, 1.694527, 1.812058], [3.51974, 0.184798, 2.472399], [1.169887, 4.199909, 3.254217], [3.51974, 2.671185, 3.825248], [1.148425, 1.238785, 4.785098], [3.51974, 5.188352, 5.142515], [1.121593, 3.794761, 6.392851], [3.51974, 2.333698, 6.437119], [5.856479, 0.555776, 20.659878], [3.51974, 4.450933, 20.586586], [5.857086, 3.072672, 19.377998], [3.51974, 1.511193, 18.914099], [5.856112, 0.075122, 18.032096], [3.51974, 4.043327, 17.431317], [5.85564, 2.575193, 16.673952], [3.51974, 1.08929, 15.979994], [5.857526, 5.072614, 15.277052], [3.51974, 3.593156, 14.561249], [5.858841, 2.090588, 13.866456], [3.51974, 0.60899, 13.15407], [5.857453, 4.5865, 12.456373], [3.51974, 3.097377, 11.754527], [5.863673, 1.617107, 11.008346], [3.51974, 5.58097, 10.382755], [5.870874, 4.13077, 9.56372], [3.51974, 2.590455, 9.042188], [5.893462, 1.181264, 7.994323], [3.51974, 5.121102, 7.737037], [1.18263, 3.245246, 21.993453], [3.51974, 1.659058, 22.178577], [1.184052, 0.236413, 23.273395], [3.51974, 4.1628, 23.804987], [1.184927, 2.70569, 24.634958], [3.51974, 1.197124, 25.271988], [1.183464, 5.189234, 25.998443], [3.51974, 3.699245, 26.711959], [1.184398, 2.189921, 27.409409], [3.51974, 0.70485, 28.123868], [5.854795, 4.674652, 0.373026], [8.193998, 3.19037, 1.055185], [5.860656, 1.694527, 1.812058], [8.193998, 0.18951, 2.460041], [5.869593, 4.199909, 3.254217], [8.193998, 2.644332, 3.800824], [5.891055, 1.238785, 4.785098], [8.193998, 5.09896, 5.111281], [5.917886, 3.794761, 6.392851], [8.193998, 2.147637, 6.40845], [1.183, 0.555776, 20.659878], [8.193998, 4.449679, 20.590334], [1.182393, 3.072672, 19.377998], [8.193998, 1.508482, 18.916], [1.183368, 0.075122, 18.032096], [8.193998, 4.039418, 17.432134], [1.183839, 2.575193, 16.673952], [8.193998, 1.087666, 15.989873], [1.181953, 5.072614, 15.277052], [8.193998, 3.598523, 14.56983], [1.180639, 2.090588, 13.866456], [8.193998, 0.609406, 13.154265], [1.182027, 4.5865, 12.456373], [8.193998, 3.104887, 11.770622], [1.175807, 1.617107, 11.008346], [8.193998, 5.598511, 10.36706], [1.168606, 4.13077, 9.56372], [8.193998, 2.577692, 9.020113], [1.146017, 1.181264, 7.994323], [8.193998, 5.050811, 7.72983]]}}, {"cell": "clean Σ5(310) tilt boundary", "k_mesh": [3, 3, 2], "energy_eV": -1073966.1591123475, "stress_GPa": [[4.445, -0.6152, -0.0], [-0.6152, 2.4712, -0.0], [-0.0, -0.0, -0.3537]], "total_site_moment_bohr_magnetons": 0.0, "start_made_by": "relaxation in the learned potential PET-OMat", "start_angstrom": {"symbols": ["Ta", "Ta", "Ta", "Ta", "Ta", "Ta", "Ta", "Ta", "Ta", "Ta", "Ta", "Ta", "Ta", "Ta", "Ta", "Ta", "Ta", "Ta", "Ta", "Ta", "Ta", "Ta", "Ta", "Ta", "Ta", "Ta", "Ta", "Ta", "Ta", "Ta", "Ta", "Ta", "Ta", "Ta", "Ta", "Ta", "Ta", "Ta", "Ta", "Ta", "Ta", "Ta", "Ta", "Ta", "Ta", "Ta", "Ta", "Ta", "Ta", "Ta", "Ta", "Ta", "Ta", "Ta", "Ta", "Ta", "Ta", "Ta", "Ta", "Ta", "Ta", "Ta", "Ta", "Ta", "Ta", "Ta", "Ta", "Ta", "Ta", "Ta", "Ta", "Ta", "Ta", "Ta", "Ta", "Ta", "Ta", "Ta", "Ta", "Ta", "Ta", "Ta", "Ta", "Ta", "Ta", "Ta", "Ta", "Ta", "Ta", "Ta", "Ta", "Ta", "Ta", "Ta", "Ta", "Ta", "Ta", "Ta", "Ta", "Ta", "Ta", "Ta", "Ta", "Ta", "Ta", "Ta", "Ta", "Ta"], "cell": [[9.9156, 0.0, 0.0], [0.0, 10.45196, 0.0], [0.0, 0.0, 19.384134]], "positions": [[1.905677, 3.169323, 15.113275], [3.270764, 1.072866, 16.340495], [3.306898, 4.195458, 17.277204], [1.675744, 2.128927, 18.342843], [9.922451, 0.007897, 19.390489], [3.295758, 3.112848, 1.054], [1.664604, 1.046316, 2.11964], [1.700738, 4.168909, 3.056348], [3.065825, 2.072451, 4.283569], [1.079377, 0.556333, 13.975636], [4.097064, 3.685856, 12.748415], [2.480598, 1.582468, 11.811707], [2.502044, 4.741917, 10.746067], [0.833151, 2.620887, 9.698422], [2.469458, 0.499858, 8.650776], [2.490904, 3.659306, 7.585136], [0.874438, 1.555919, 6.648428], [3.892125, 4.685441, 5.421208], [3.558277, 8.395303, 15.113275], [4.923364, 6.298846, 16.340495], [4.959498, 9.421438, 17.277204], [3.328344, 7.354907, 18.342843], [1.659451, 5.233877, 19.390489], [4.948358, 8.338828, 1.054], [3.317204, 6.272296, 2.11964], [3.353338, 9.394889, 3.056348], [4.718425, 7.298431, 4.283569], [2.731977, 5.782313, 13.975636], [5.749664, 8.911836, 12.748415], [4.133198, 6.808448, 11.811707], [4.154644, 9.967897, 10.746067], [2.485751, 7.846867, 9.698422], [4.122058, 5.725838, 8.650776], [4.143504, 8.885286, 7.585136], [2.527038, 6.781899, 6.648428], [5.544725, 9.911421, 5.421208], [5.210877, 3.169323, 15.113275], [6.575964, 1.072866, 16.340495], [6.612098, 4.195458, 17.277204], [4.980944, 2.128927, 18.342843], [3.312051, 0.007897, 19.390489], [6.600958, 3.112848, 1.054], [4.969804, 1.046316, 2.11964], [5.005938, 4.168909, 3.056348], [6.371025, 2.072451, 4.283569], [4.384577, 0.556333, 13.975636], [7.402264, 3.685856, 12.748415], [5.785798, 1.582468, 11.811707], [5.807244, 4.741917, 10.746067], [4.138351, 2.620887, 9.698422], [5.774658, 0.499858, 8.650776], [5.796104, 3.659306, 7.585136], [4.179638, 1.555919, 6.648428], [7.197325, 4.685441, 5.421208], [6.863477, 8.395303, 15.113275], [8.228564, 6.298846, 16.340495], [8.264698, 9.421438, 17.277204], [6.633544, 7.354907, 18.342843], [4.964651, 5.233877, 19.390489], [8.253558, 8.338828, 1.054], [6.622404, 6.272296, 2.11964], [6.658538, 9.394889, 3.056348], [8.023625, 7.298431, 4.283569], [6.037177, 5.782313, 13.975636], [9.054864, 8.911836, 12.748415], [7.438398, 6.808448, 11.811707], [7.459844, 9.967897, 10.746067], [5.790951, 7.846867, 9.698422], [7.427258, 5.725838, 8.650776], [7.448704, 8.885286, 7.585136], [5.832238, 6.781899, 6.648428], [8.849925, 9.911421, 5.421208], [8.516077, 3.169323, 15.113275], [9.881164, 1.072866, 16.340495], [9.917298, 4.195458, 17.277204], [8.286144, 2.128927, 18.342843], [6.617251, 0.007897, 19.390489], [9.906158, 3.112848, 1.054], [8.275004, 1.046316, 2.11964], [8.311138, 4.168909, 3.056348], [9.676225, 2.072451, 4.283569], [7.689777, 0.556333, 13.975636], [0.791864, 3.685856, 12.748415], [9.090998, 1.582468, 11.811707], [9.112444, 4.741917, 10.746067], [7.443551, 2.620887, 9.698422], [9.079858, 0.499858, 8.650776], [9.101304, 3.659306, 7.585136], [7.484838, 1.555919, 6.648428], [0.586925, 4.685441, 5.421208], [0.253077, 8.395303, 15.113275], [1.618164, 6.298846, 16.340495], [1.654298, 9.421438, 17.277204], [0.023144, 7.354907, 18.342843], [8.269851, 5.233877, 19.390489], [1.643158, 8.338828, 1.054], [9.927604, 6.272296, 2.11964], [0.048138, 9.394889, 3.056348], [1.413225, 7.298431, 4.283569], [9.342377, 5.782313, 13.975636], [2.444464, 8.911836, 12.748415], [0.827998, 6.808448, 11.811707], [0.849444, 9.967897, 10.746067], [9.096151, 7.846867, 9.698422], [0.816858, 5.725838, 8.650776], [0.838304, 8.885286, 7.585136], [9.137438, 6.781899, 6.648428], [2.239525, 9.911421, 5.421208]]}, "relaxed_by_dft_angstrom": {"symbols": ["Ta", "Ta", "Ta", "Ta", "Ta", "Ta", "Ta", "Ta", "Ta", "Ta", "Ta", "Ta", "Ta", "Ta", "Ta", "Ta", "Ta", "Ta", "Ta", "Ta", "Ta", "Ta", "Ta", "Ta", "Ta", "Ta", "Ta", "Ta", "Ta", "Ta", "Ta", "Ta", "Ta", "Ta", "Ta", "Ta", "Ta", "Ta", "Ta", "Ta", "Ta", "Ta", "Ta", "Ta", "Ta", "Ta", "Ta", "Ta", "Ta", "Ta", "Ta", "Ta", "Ta", "Ta", "Ta", "Ta", "Ta", "Ta", "Ta", "Ta", "Ta", "Ta", "Ta", "Ta", "Ta", "Ta", "Ta", "Ta", "Ta", "Ta", "Ta", "Ta", "Ta", "Ta", "Ta", "Ta", "Ta", "Ta", "Ta", "Ta", "Ta", "Ta", "Ta", "Ta", "Ta", "Ta", "Ta", "Ta", "Ta", "Ta", "Ta", "Ta", "Ta", "Ta", "Ta", "Ta", "Ta", "Ta", "Ta", "Ta", "Ta", "Ta", "Ta", "Ta", "Ta", "Ta", "Ta", "Ta"], "cell": [[9.9156, 0.0, 0.0], [0.0, 10.45196, 0.0], [0.0, 0.0, 19.384134]], "positions": [[1.894236, 3.07881, 15.076923], [3.283706, 1.064273, 16.367725], [3.313852, 4.16955, 17.258926], [1.668382, 2.124021, 18.364263], [9.922451, 0.007897, 19.390489], [3.30312, 3.117753, 1.03258], [1.65765, 1.072225, 2.137918], [1.687796, 4.177501, 3.029118], [3.077266, 2.162964, 4.31992], [1.067936, 0.46582, 14.011987], [4.110006, 3.677263, 12.721185], [2.487552, 1.55656, 11.829985], [2.494682, 4.737011, 10.724647], [0.833151, 2.620887, 9.698422], [2.47682, 0.504763, 8.672196], [2.48395, 3.685215, 7.566859], [0.861496, 1.564511, 6.675658], [3.903566, 4.775954, 5.384856], [3.546836, 8.30479, 15.076923], [4.936306, 6.290253, 16.367725], [4.966452, 9.39553, 17.258926], [3.320982, 7.350001, 18.364263], [1.659451, 5.233877, 19.390489], [4.95572, 8.343733, 1.03258], [3.31025, 6.298205, 2.137918], [3.340396, 9.403481, 3.029118], [4.729866, 7.388944, 4.31992], [2.720536, 5.6918, 14.011987], [5.762606, 8.903243, 12.721185], [4.140152, 6.78254, 11.829985], [4.147282, 9.962991, 10.724647], [2.485751, 7.846867, 9.698422], [4.12942, 5.730743, 8.672196], [4.13655, 8.911195, 7.566859], [2.514096, 6.790491, 6.675658], [5.556166, 10.001934, 5.384856], [5.199436, 3.07881, 15.076923], [6.588906, 1.064273, 16.367725], [6.619052, 4.16955, 17.258926], [4.973582, 2.124021, 18.364263], [3.312051, 0.007897, 19.390489], [6.60832, 3.117753, 1.03258], [4.96285, 1.072225, 2.137918], [4.992996, 4.177501, 3.029118], [6.382466, 2.162964, 4.31992], [4.373136, 0.46582, 14.011987], [7.415206, 3.677263, 12.721185], [5.792752, 1.55656, 11.829985], [5.799882, 4.737011, 10.724647], [4.138351, 2.620887, 9.698422], [5.78202, 0.504763, 8.672196], [5.78915, 3.685215, 7.566859], [4.166696, 1.564511, 6.675658], [7.208766, 4.775954, 5.384856], [6.852036, 8.30479, 15.076923], [8.241506, 6.290253, 16.367725], [8.271652, 9.39553, 17.258926], [6.626182, 7.350001, 18.364263], [4.964651, 5.233877, 19.390489], [8.26092, 8.343733, 1.03258], [6.61545, 6.298205, 2.137918], [6.645596, 9.403481, 3.029118], [8.035066, 7.388944, 4.31992], [6.025736, 5.6918, 14.011987], [9.067806, 8.903243, 12.721185], [7.445352, 6.78254, 11.829985], [7.452482, 9.962991, 10.724647], [5.790951, 7.846867, 9.698422], [7.43462, 5.730743, 8.672196], [7.44175, 8.911195, 7.566859], [5.819296, 6.790491, 6.675658], [8.861366, 10.001934, 5.384856], [8.504636, 3.07881, 15.076923], [9.894106, 1.064273, 16.367725], [9.924252, 4.16955, 17.258926], [8.278782, 2.124021, 18.364263], [6.617251, 0.007897, 19.390489], [9.91352, 3.117753, 1.03258], [8.26805, 1.072225, 2.137918], [8.298196, 4.177501, 3.029118], [9.687666, 2.162964, 4.31992], [7.678336, 0.46582, 14.011987], [0.804806, 3.677263, 12.721185], [9.097952, 1.55656, 11.829985], [9.105082, 4.737011, 10.724647], [7.443551, 2.620887, 9.698422], [9.08722, 0.504763, 8.672196], [9.09435, 3.685215, 7.566859], [7.471896, 1.564511, 6.675658], [0.598366, 4.775954, 5.384856], [0.241636, 8.30479, 15.076923], [1.631106, 6.290253, 16.367725], [1.661252, 9.39553, 17.258926], [0.015782, 7.350001, 18.364263], [8.269851, 5.233877, 19.390489], [1.65052, 8.343733, 1.03258], [9.92065, 6.298205, 2.137918], [0.035196, 9.403481, 3.029118], [1.424666, 7.388944, 4.31992], [9.330936, 5.6918, 14.011987], [2.457406, 8.903243, 12.721185], [0.834952, 6.78254, 11.829985], [0.842082, 9.962991, 10.724647], [9.096151, 7.846867, 9.698422], [0.82422, 5.730743, 8.672196], [0.83135, 8.911195, 7.566859], [9.124496, 6.790491, 6.675658], [2.250966, 10.001934, 5.384856]]}}, {"cell": "Σ5(310) tilt boundary with one Al", "site": "in place of one Ta, 0.3 Å from site 2, 11 neighbours at 2.71–3.36 Å and the next at 3.89", "energy_from_the_grain_eV": -0.46, "k_mesh": [3, 3, 2], "energy_eV": -1064563.1350901076, "stress_GPa": [[4.2491, -0.4609, 0.2518], [-0.4609, 2.2922, 0.2225], [0.2518, 0.2225, 0.0331]], "total_site_moment_bohr_magnetons": 0.0, "start_made_by": "relaxation in the learned potential PET-OMat", "start_angstrom": {"symbols": ["Ta", "Ta", "Ta", "Ta", "Ta", "Ta", "Ta", "Ta", "Ta", "Ta", "Ta", "Ta", "Ta", "Ta", "Ta", "Ta", "Al", "Ta", "Ta", "Ta", "Ta", "Ta", "Ta", "Ta", "Ta", "Ta", "Ta", "Ta", "Ta", "Ta", "Ta", "Ta", "Ta", "Ta", "Ta", "Ta", "Ta", "Ta", "Ta", "Ta", "Ta", "Ta", "Ta", "Ta", "Ta", "Ta", "Ta", "Ta", "Ta", "Ta", "Ta", "Ta", "Ta", "Ta", "Ta", "Ta", "Ta", "Ta", "Ta", "Ta", "Ta", "Ta", "Ta", "Ta", "Ta", "Ta", "Ta", "Ta", "Ta", "Ta", "Ta", "Ta", "Ta", "Ta", "Ta", "Ta", "Ta", "Ta", "Ta", "Ta", "Ta", "Ta", "Ta", "Ta", "Ta", "Ta", "Ta", "Ta", "Ta", "Ta", "Ta", "Ta", "Ta", "Ta", "Ta", "Ta", "Ta", "Ta", "Ta", "Ta", "Ta", "Ta", "Ta", "Ta", "Ta", "Ta", "Ta", "Ta"], "cell": [[9.9156, 0.0, 0.0], [0.0, 10.45196, 0.0], [0.0, 0.0, 19.384134]], "positions": [[1.903186, 3.076671, 15.078103], [3.302112, 1.067333, 16.378793], [3.333, 4.172807, 17.270947], [1.694293, 2.133267, 18.373352], [9.949204, 0.01971, 19.400581], [3.339715, 3.127305, 1.049063], [1.694633, 1.097694, 2.154344], [1.753485, 4.164717, 3.104149], [3.358839, 2.120263, 4.198781], [1.058524, 0.465952, 14.016373], [4.078138, 3.65798, 12.710582], [2.447666, 1.539324, 11.80812], [2.451225, 4.703284, 10.693723], [0.786989, 2.59107, 9.669342], [2.467999, 0.460628, 8.728416], [2.349706, 3.665791, 7.457639], [0.689109, 1.432787, 6.855367], [3.956246, 4.766964, 5.395258], [3.555292, 8.301378, 15.085485], [4.955312, 6.29054, 16.379839], [4.988422, 9.396725, 17.265418], [3.345656, 7.355274, 18.374822], [1.688792, 5.244203, 19.404371], [4.992428, 8.350153, 1.046167], [3.323855, 6.313147, 2.164316], [3.374316, 9.434652, 3.035878], [4.723034, 7.453643, 4.337083], [2.720605, 5.681983, 14.01642], [5.732358, 8.880781, 12.739367], [4.108116, 6.756207, 11.816694], [4.120632, 9.933484, 10.747776], [2.454987, 7.835649, 9.691164], [4.0877, 5.708705, 8.647829], [4.103128, 8.904766, 7.550784], [2.493589, 6.776228, 6.668457], [5.487853, 10.129266, 5.372146], [5.192476, 3.084824, 15.076786], [6.604075, 1.070267, 16.37], [6.642341, 4.168681, 17.260949], [5.003303, 2.129685, 18.364495], [3.338387, 0.012807, 19.386192], [6.656885, 3.127196, 1.029782], [5.050795, 1.057264, 2.11609], [5.03993, 4.206404, 3.022601], [6.449263, 2.202394, 4.30905], [4.345367, 0.472381, 14.011637], [7.388113, 3.661738, 12.726205], [5.758568, 1.54278, 11.836003], [5.759625, 4.715891, 10.718437], [4.082929, 2.611711, 9.674551], [5.746624, 0.49121, 8.677844], [5.759889, 3.664403, 7.554749], [4.077982, 1.577219, 6.709221], [7.246765, 4.79494, 5.406045], [6.861226, 8.298219, 15.087122], [8.263132, 6.290317, 16.37935], [8.29009, 9.398949, 17.267675], [6.651102, 7.355249, 18.374376], [4.994387, 5.245141, 19.401708], [8.280835, 8.345088, 1.044148], [6.646958, 6.314411, 2.146339], [6.696683, 9.394358, 3.078551], [8.160414, 7.361298, 4.290006], [6.008455, 5.688513, 14.012573], [9.043829, 8.873884, 12.743441], [7.419584, 6.756777, 11.829455], [7.397569, 9.929946, 10.76338], [5.749009, 7.827956, 9.694923], [7.377225, 5.725315, 8.682862], [7.384306, 8.936617, 7.55606], [5.797437, 6.792316, 6.673815], [8.934515, 10.03791, 5.368946], [8.514952, 3.073114, 15.07639], [9.911387, 1.067294, 16.378568], [9.94808, 4.170964, 17.264403], [8.308046, 2.131467, 18.369748], [6.654362, 0.012805, 19.39511], [9.969851, 3.129864, 1.060378], [8.316141, 1.101868, 2.176279], [8.33251, 4.167351, 3.035896], [9.873435, 2.247691, 4.355037], [7.674211, 0.461138, 14.019281], [0.780701, 3.663743, 12.724663], [9.066802, 1.539432, 11.825621], [9.074374, 4.705716, 10.711028], [7.391047, 2.612742, 9.705229], [8.986247, 0.453742, 8.767683], [9.070785, 3.70443, 7.557418], [7.496009, 1.551338, 6.694116], [0.426755, 4.980811, 5.309487], [0.247865, 8.301615, 15.087579], [1.652243, 6.292236, 16.376488], [1.681564, 9.396519, 17.266777], [0.041413, 7.353604, 18.374721], [8.305297, 5.236166, 19.392478], [1.685873, 8.352615, 1.031916], [9.973464, 6.290274, 2.157368], [0.050569, 9.44494, 3.0041], [1.397972, 7.535081, 4.355798], [9.326426, 5.68246, 14.017377], [2.431646, 8.875479, 12.740208], [0.811049, 6.753593, 11.824901], [0.811545, 9.929326, 10.749348], [9.058061, 7.839281, 9.704171], [0.800946, 5.709126, 8.65901], [0.823713, 8.944687, 7.573512], [9.078973, 6.858129, 6.739981], [2.23439, 10.10605, 5.391182]]}, "relaxed_by_dft_angstrom": {"symbols": ["Ta", "Ta", "Ta", "Ta", "Ta", "Ta", "Ta", "Ta", "Ta", "Ta", "Ta", "Ta", "Ta", "Ta", "Ta", "Ta", "Al", "Ta", "Ta", "Ta", "Ta", "Ta", "Ta", "Ta", "Ta", "Ta", "Ta", "Ta", "Ta", "Ta", "Ta", "Ta", "Ta", "Ta", "Ta", "Ta", "Ta", "Ta", "Ta", "Ta", "Ta", "Ta", "Ta", "Ta", "Ta", "Ta", "Ta", "Ta", "Ta", "Ta", "Ta", "Ta", "Ta", "Ta", "Ta", "Ta", "Ta", "Ta", "Ta", "Ta", "Ta", "Ta", "Ta", "Ta", "Ta", "Ta", "Ta", "Ta", "Ta", "Ta", "Ta", "Ta", "Ta", "Ta", "Ta", "Ta", "Ta", "Ta", "Ta", "Ta", "Ta", "Ta", "Ta", "Ta", "Ta", "Ta", "Ta", "Ta", "Ta", "Ta", "Ta", "Ta", "Ta", "Ta", "Ta", "Ta", "Ta", "Ta", "Ta", "Ta", "Ta", "Ta", "Ta", "Ta", "Ta", "Ta", "Ta", "Ta"], "cell": [[9.9156, 0.0, 0.0], [0.0, 10.45196, 0.0], [0.0, 0.0, 19.384134]], "positions": [[1.965136, 3.055639, 15.084659], [3.346221, 1.090674, 16.422547], [3.325537, 4.22331, 17.291171], [1.71929, 2.168528, 18.39991], [9.97428, 0.060428, 19.409325], [3.352235, 3.163225, 1.078683], [1.729819, 1.131276, 2.160188], [1.814372, 4.221017, 3.170066], [3.432143, 2.095629, 4.180165], [0.963979, 0.517829, 13.96644], [4.06609, 3.60514, 12.682412], [2.395088, 1.535222, 11.780646], [2.42186, 4.668019, 10.685717], [0.761973, 2.554473, 9.652875], [2.444578, 0.412692, 8.716426], [2.30344, 3.640242, 7.377796], [0.686586, 1.386241, 6.84276], [4.002064, 4.727305, 5.399276], [3.621982, 8.264057, 15.069994], [4.997953, 6.290514, 16.395126], [5.030961, 9.415867, 17.251224], [3.359524, 7.38689, 18.357497], [1.718797, 5.276296, 19.41189], [5.009274, 8.380824, 1.050097], [3.331978, 6.357172, 2.174222], [3.399292, 9.472521, 3.046432], [4.758576, 7.447103, 4.327454], [2.834168, 5.625502, 14.023856], [5.697715, 8.877339, 12.781044], [4.072528, 6.756884, 11.796864], [4.100217, 9.901, 10.770191], [2.42678, 7.784924, 9.691579], [4.054539, 5.666141, 8.629736], [4.087315, 8.860899, 7.573696], [2.494092, 6.756223, 6.638357], [5.487211, 10.089961, 5.399299], [5.100032, 3.15187, 15.106713], [6.596376, 1.107111, 16.326678], [6.675004, 4.183824, 17.251892], [5.043777, 2.169405, 18.354938], [3.374149, 0.040443, 19.383028], [6.682415, 3.159381, 1.023647], [5.08629, 1.078438, 2.095161], [5.077529, 4.245721, 3.012905], [6.483382, 2.18097, 4.29072], [4.209817, 0.502793, 13.982219], [7.346847, 3.647498, 12.74839], [5.753821, 1.507288, 11.854213], [5.74364, 4.679857, 10.707811], [4.058477, 2.572137, 9.669304], [5.7163, 0.459771, 8.677986], [5.746844, 3.617217, 7.557642], [4.038575, 1.554956, 6.708441], [7.26582, 4.752362, 5.431945], [6.932211, 8.272579, 15.092225], [8.30558, 6.304234, 16.428128], [8.283535, 9.451901, 17.286882], [6.671908, 7.391098, 18.387036], [5.0127, 5.278821, 19.40471], [8.298596, 8.384528, 1.056192], [6.666231, 6.352589, 2.127118], [6.729038, 9.440667, 3.098885], [8.187317, 7.363762, 4.268097], [5.938835, 5.728495, 13.972236], [9.04652, 8.821923, 12.712883], [7.363345, 6.751939, 11.805046], [7.362599, 9.904641, 10.767568], [5.722883, 7.795718, 9.699902], [7.350291, 5.682235, 8.676835], [7.348597, 8.908901, 7.56703], [5.768237, 6.756868, 6.688085], [8.902557, 10.011617, 5.359546], [8.57472, 3.047036, 15.064858], [9.953329, 1.072474, 16.397724], [9.996824, 4.191786, 17.259641], [8.327148, 2.168863, 18.36268], [6.677724, 0.047152, 19.391224], [10.007611, 3.164332, 1.091944], [8.336267, 1.13463, 2.176379], [8.342422, 4.239446, 3.033866], [9.807564, 2.277752, 4.393177], [7.775714, 0.406072, 14.021643], [0.743767, 3.666011, 12.770072], [9.033349, 1.544687, 11.807333], [9.05435, 4.679781, 10.716591], [7.376193, 2.569418, 9.704902], [8.967451, 0.394464, 8.758349], [9.066595, 3.664042, 7.553897], [7.485316, 1.52721, 6.69593], [0.354212, 5.00772, 5.316844], [0.142236, 8.380134, 15.125081], [1.641727, 6.330051, 16.326185], [1.71689, 9.412733, 17.250548], [0.085375, 7.392265, 18.365647], [8.344065, 5.261963, 19.391238], [1.710219, 8.397389, 1.022534], [10.01244, 6.318726, 2.131134], [0.088736, 9.4922, 3.00229], [1.350041, 7.538416, 4.345108], [9.191878, 5.722482, 13.992181], [2.380019, 8.8556, 12.769864], [0.816355, 6.704055, 11.8435], [0.798616, 9.896703, 10.749017], [9.044741, 7.795886, 9.708633], [0.788243, 5.662823, 8.632818], [0.811961, 8.898443, 7.577531], [9.024973, 6.854975, 6.750719], [2.272178, 10.052795, 5.43283]]}}, {"cell": "Σ5(310) tilt boundary with one Al", "site": "in place of one Ta, 0.2 Å from site 3, 13 neighbours at 2.78–3.46 Å and the next at 3.94", "energy_from_the_grain_eV": -0.107, "k_mesh": [3, 3, 2], "energy_eV": -1064562.78597696, "stress_GPa": [[4.4497, -0.5587, 0.0884], [-0.5587, 2.5229, -0.096], [0.0884, -0.096, -0.2913]], "total_site_moment_bohr_magnetons": 0.0, "start_made_by": "relaxation in the learned potential PET-OMat", "start_angstrom": {"symbols": ["Ta", "Ta", "Ta", "Ta", "Ta", "Ta", "Ta", "Ta", "Ta", "Ta", "Ta", "Ta", "Ta", "Ta", "Ta", "Ta", "Ta", "Ta", "Ta", "Ta", "Ta", "Ta", "Ta", "Ta", "Ta", "Ta", "Ta", "Ta", "Ta", "Ta", "Ta", "Ta", "Ta", "Ta", "Ta", "Ta", "Ta", "Ta", "Ta", "Ta", "Ta", "Ta", "Ta", "Ta", "Ta", "Ta", "Ta", "Ta", "Ta", "Ta", "Ta", "Ta", "Ta", "Ta", "Ta", "Ta", "Ta", "Ta", "Ta", "Ta", "Ta", "Ta", "Ta", "Ta", "Ta", "Al", "Ta", "Ta", "Ta", "Ta", "Ta", "Ta", "Ta", "Ta", "Ta", "Ta", "Ta", "Ta", "Ta", "Ta", "Ta", "Ta", "Ta", "Ta", "Ta", "Ta", "Ta", "Ta", "Ta", "Ta", "Ta", "Ta", "Ta", "Ta", "Ta", "Ta", "Ta", "Ta", "Ta", "Ta", "Ta", "Ta", "Ta", "Ta", "Ta", "Ta", "Ta", "Ta"], "cell": [[9.9156, 0.0, 0.0], [0.0, 10.45196, 0.0], [0.0, 0.0, 19.384134]], "positions": [[1.913225, 3.089752, 15.075853], [3.285454, 1.094139, 16.363784], [3.305013, 4.198798, 17.256089], [1.663974, 2.150247, 18.36388], [9.915754, 0.034336, 19.400682], [3.293263, 3.139847, 1.033261], [1.654924, 1.093552, 2.142663], [1.687498, 4.194589, 3.034943], [3.074288, 2.17166, 4.333373], [1.0729, 0.452566, 14.028879], [4.126031, 3.661265, 12.728148], [2.500107, 1.525781, 11.860322], [2.504838, 4.715213, 10.742265], [0.858137, 2.576469, 9.708089], [2.488247, 0.480738, 8.688597], [2.495334, 3.66296, 7.573616], [0.86726, 1.554251, 6.684896], [3.957255, 4.743672, 5.410746], [3.543304, 8.323725, 15.09441], [4.915474, 6.310537, 16.374606], [4.933471, 9.439106, 17.290478], [3.302342, 7.366776, 18.365888], [1.649084, 5.256486, 19.391135], [4.946153, 8.361674, 1.043276], [3.295859, 6.32292, 2.145021], [3.336824, 9.411105, 3.035961], [4.735326, 7.390658, 4.335149], [2.753888, 5.688803, 14.002476], [5.80831, 8.834248, 12.727735], [4.193226, 6.750059, 11.833781], [4.158404, 9.929365, 10.750142], [2.498398, 7.820877, 9.718077], [4.133458, 5.709204, 8.672215], [4.135506, 8.893573, 7.564845], [2.526101, 6.762782, 6.659265], [5.565731, 9.999503, 5.393443], [5.239238, 3.111999, 15.061289], [6.583672, 1.09859, 16.378762], [6.616721, 4.207184, 17.256355], [4.967265, 2.155465, 18.372695], [3.301075, 0.030729, 19.400963], [6.604842, 3.140293, 1.034907], [4.956507, 1.091043, 2.147556], [4.98479, 4.198138, 3.021599], [6.356761, 2.191491, 4.341353], [4.425728, 0.42916, 14.040972], [7.417058, 3.722812, 12.701727], [5.816299, 1.533538, 11.851411], [5.77997, 4.670826, 10.688574], [4.135735, 2.575298, 9.715367], [5.791605, 0.472841, 8.688109], [5.811836, 3.668512, 7.590188], [4.179469, 1.553575, 6.687806], [7.208315, 4.771403, 5.387017], [6.7415, 8.394016, 15.177376], [8.238598, 6.33064, 16.361942], [8.262612, 9.435188, 17.283606], [6.612139, 7.378832, 18.37404], [4.955599, 5.254951, 19.397562], [8.251194, 8.363989, 1.038422], [6.610393, 6.318333, 2.141734], [6.642474, 9.418234, 3.03529], [8.031928, 7.401739, 4.331522], [6.076156, 5.750595, 14.035998], [9.014501, 8.850182, 12.727583], [7.475745, 6.68621, 11.702005], [7.465218, 9.92794, 10.724835], [5.780426, 7.835326, 9.674709], [7.450685, 5.725677, 8.7], [7.452168, 8.89862, 7.569706], [5.830874, 6.776684, 6.695979], [8.885555, 9.993059, 5.396023], [8.49287, 3.115155, 15.05972], [9.891432, 1.101691, 16.367482], [9.921768, 4.201432, 17.253313], [8.275434, 2.157898, 18.371233], [6.610416, 0.03778, 19.411159], [9.908756, 3.141686, 1.035456], [8.258136, 1.098061, 2.149054], [8.297198, 4.194362, 3.03167], [9.685737, 2.178537, 4.332843], [7.711339, 0.45493, 14.044231], [0.800727, 3.673518, 12.741981], [9.09925, 1.536716, 11.842469], [9.153363, 4.679479, 10.697034], [7.45505, 2.593514, 9.704448], [9.097815, 0.476013, 8.685111], [9.10336, 3.672216, 7.58396], [7.48212, 1.549199, 6.679437], [0.605113, 4.772071, 5.397692], [0.169412, 8.357822, 15.107025], [1.615568, 6.318167, 16.340226], [1.647658, 9.421978, 17.259531], [0.006889, 7.371734, 18.359084], [8.263313, 5.258238, 19.393591], [1.64219, 8.363033, 1.034003], [9.915227, 6.316267, 2.138923], [0.029744, 9.426099, 3.024412], [1.385393, 7.418656, 4.336705], [9.2574, 5.72999, 13.984034], [2.448858, 8.84994, 12.729317], [0.818705, 6.758807, 11.824349], [0.848375, 9.932434, 10.748003], [9.145233, 7.841915, 9.657038], [0.847809, 5.709469, 8.670939], [0.853105, 8.890681, 7.560151], [9.122075, 6.773514, 6.689854], [2.263144, 10.003801, 5.397237]]}, "relaxed_by_dft_angstrom": {"symbols": ["Ta", "Ta", "Ta", "Ta", "Ta", "Ta", "Ta", "Ta", "Ta", "Ta", "Ta", "Ta", "Ta", "Ta", "Ta", "Ta", "Ta", "Ta", "Ta", "Ta", "Ta", "Ta", "Ta", "Ta", "Ta", "Ta", "Ta", "Ta", "Ta", "Ta", "Ta", "Ta", "Ta", "Ta", "Ta", "Ta", "Ta", "Ta", "Ta", "Ta", "Ta", "Ta", "Ta", "Ta", "Ta", "Ta", "Ta", "Ta", "Ta", "Ta", "Ta", "Ta", "Ta", "Ta", "Ta", "Ta", "Ta", "Ta", "Ta", "Ta", "Ta", "Ta", "Ta", "Ta", "Ta", "Al", "Ta", "Ta", "Ta", "Ta", "Ta", "Ta", "Ta", "Ta", "Ta", "Ta", "Ta", "Ta", "Ta", "Ta", "Ta", "Ta", "Ta", "Ta", "Ta", "Ta", "Ta", "Ta", "Ta", "Ta", "Ta", "Ta", "Ta", "Ta", "Ta", "Ta", "Ta", "Ta", "Ta", "Ta", "Ta", "Ta", "Ta", "Ta", "Ta", "Ta", "Ta", "Ta"], "cell": [[9.9156, 0.0, 0.0], [0.0, 10.45196, 0.0], [0.0, 0.0, 19.384134]], "positions": [[1.742751, 3.166671, 15.120888], [3.242236, 1.092562, 16.291323], [3.311658, 4.157723, 17.247562], [1.676978, 2.134325, 18.345578], [9.918054, 0.013032, 19.393256], [3.295676, 3.122753, 1.023009], [1.68772, 1.055478, 2.125533], [1.686792, 4.184126, 3.018617], [3.057853, 2.169984, 4.31886], [0.975067, 0.503449, 14.006647], [4.113581, 3.710938, 12.773327], [2.5336, 1.534259, 11.891453], [2.522666, 4.740937, 10.74103], [0.869547, 2.59853, 9.701277], [2.496586, 0.504103, 8.698004], [2.512674, 3.67852, 7.581809], [0.847196, 1.585658, 6.722645], [4.004119, 4.719849, 5.428965], [3.57905, 8.311267, 15.104337], [4.908225, 6.272367, 16.393652], [4.903114, 9.438314, 17.309291], [3.306396, 7.348204, 18.387253], [1.648156, 5.243892, 19.402857], [4.935007, 8.338109, 1.055245], [3.288459, 6.318081, 2.165669], [3.357655, 9.380123, 3.088952], [4.858016, 7.327549, 4.303924], [2.610302, 5.774382, 13.953358], [5.843474, 8.82693, 12.692265], [4.163631, 6.781346, 11.838308], [4.157396, 9.952956, 10.753969], [2.497926, 7.848368, 9.714037], [4.125165, 5.729035, 8.674363], [4.114299, 8.927271, 7.559095], [2.545697, 6.773147, 6.634109], [5.616307, 9.983061, 5.401939], [5.350859, 3.028526, 15.035773], [6.596394, 1.039575, 16.397329], [6.627272, 4.182337, 17.252445], [4.951336, 2.13136, 18.357186], [3.299378, 0.013436, 19.400777], [6.608234, 3.118317, 1.042369], [4.943557, 1.070957, 2.149335], [4.974001, 4.198691, 3.015117], [6.315423, 2.204296, 4.34282], [4.534212, 0.37977, 14.034683], [7.422922, 3.73022, 12.712042], [5.79035, 1.58549, 11.837784], [5.77417, 4.69512, 10.711955], [4.135236, 2.600481, 9.718481], [5.788523, 0.500062, 8.674902], [5.811694, 3.665961, 7.597541], [4.185206, 1.557332, 6.667242], [7.12146, 4.817726, 5.367244], [6.668868, 8.410845, 15.18119], [8.220112, 6.327766, 16.33527], [8.270926, 9.39231, 17.267441], [6.618523, 7.357819, 18.361228], [4.959618, 5.231401, 19.390188], [8.25084, 8.345907, 1.028819], [6.640005, 6.279285, 2.124461], [6.63768, 9.405992, 3.01384], [8.017641, 7.394791, 4.319317], [6.034946, 5.71216, 14.044238], [9.003452, 8.878851, 12.747319], [7.503024, 6.67298, 11.745889], [7.475932, 9.973269, 10.72271], [5.785545, 7.854897, 9.69057], [7.450294, 5.740433, 8.699683], [7.463718, 8.907908, 7.59024], [5.82314, 6.80856, 6.7281], [8.940908, 9.961488, 5.428126], [8.51737, 3.099724, 15.062414], [9.888999, 1.081566, 16.394661], [9.884709, 4.206835, 17.287627], [8.268604, 2.133178, 18.385209], [6.603274, 0.019483, 19.409679], [9.902409, 3.116178, 1.046761], [8.246728, 1.093023, 2.159196], [8.316585, 4.15998, 3.0683], [9.797893, 2.118202, 4.302716], [7.641573, 0.502528, 13.995249], [0.820085, 3.676943, 12.692758], [9.087981, 1.564723, 11.817509], [9.152818, 4.705066, 10.674062], [7.452356, 2.621155, 9.693404], [9.091509, 0.494083, 8.685535], [9.082054, 3.708914, 7.565207], [7.496277, 1.561785, 6.661635], [0.625678, 4.772214, 5.390407], [0.276348, 8.301421, 15.071527], [1.637517, 6.277345, 16.377857], [1.667445, 9.407103, 17.26087], [0.000365, 7.359393, 18.363352], [8.261427, 5.238948, 19.398809], [1.650589, 8.347993, 1.050705], [9.904883, 6.296436, 2.144355], [0.010067, 9.436736, 3.013447], [1.317176, 7.452047, 4.348386], [9.386331, 5.691059, 14.003002], [2.446943, 8.892397, 12.757561], [0.80167, 6.805328, 11.815353], [0.849854, 9.959967, 10.760586], [9.137884, 7.853953, 9.66727], [0.854534, 5.726849, 8.649763], [0.869348, 8.889523, 7.579478], [9.128053, 6.792629, 6.672592], [2.153231, 10.062823, 5.382383]]}}, {"cell": "clean Σ5(210) tilt boundary", "k_mesh": [3, 5, 2], "energy_eV": -835308.8032134116, "stress_GPa": [[0.7953, 0.0157, -0.1755], [0.0157, 1.0416, 0.3076], [-0.1755, 0.3076, 0.9779]], "total_site_moment_bohr_magnetons": 0.0, "start_made_by": "relaxation in the learned potential PET-OMat", "start_angstrom": {"symbols": ["Ta", "Ta", "Ta", "Ta", "Ta", "Ta", "Ta", "Ta", "Ta", "Ta", "Ta", "Ta", "Ta", "Ta", "Ta", "Ta", "Ta", "Ta", "Ta", "Ta", "Ta", "Ta", "Ta", "Ta", "Ta", "Ta", "Ta", "Ta", "Ta", "Ta", "Ta", "Ta", "Ta", "Ta", "Ta", "Ta", "Ta", "Ta", "Ta", "Ta", "Ta", "Ta", "Ta", "Ta", "Ta", "Ta", "Ta", "Ta", "Ta", "Ta", "Ta", "Ta", "Ta", "Ta", "Ta", "Ta", "Ta", "Ta", "Ta", "Ta", "Ta", "Ta", "Ta", "Ta", "Ta", "Ta", "Ta", "Ta", "Ta", "Ta", "Ta", "Ta", "Ta", "Ta", "Ta", "Ta", "Ta", "Ta", "Ta", "Ta", "Ta", "Ta", "Ta", "Ta"], "cell": [[9.9156, 0.0, 0.0], [0.0, 7.390652, -0.0], [-0.110173, -1.354953, 21.16825]], "positions": [[2.331821, 5.720113, 16.46456], [0.707757, 3.437848, 17.27122], [2.367544, 1.198331, 17.72173], [0.707716, -0.966713, 18.577754], [2.358245, 4.180233, 19.387665], [0.709623, 1.94522, 20.054784], [2.362654, -0.242961, 20.779695], [0.817582, 6.259807, 0.418793], [2.470614, 4.071626, 1.143704], [0.821991, 1.836613, 1.810823], [2.47252, 6.983559, 2.620734], [0.812692, 4.818515, 3.476759], [2.47248, 2.578999, 3.927269], [0.848415, 0.296733, 4.733928], [2.388651, 2.924441, 15.149951], [0.732901, 0.554519, 15.19056], [2.448808, 5.698879, 13.828199], [0.764346, 3.420771, 13.027837], [2.407358, 1.151519, 12.613244], [0.765947, 6.351472, 11.695096], [2.420421, 4.150055, 10.894097], [0.759815, 1.866792, 10.304392], [2.41429, -0.334626, 9.503392], [0.772878, 4.865328, 8.585244], [2.41589, 2.596075, 8.170651], [0.731429, 0.317967, 7.370289], [2.447335, 5.462327, 6.007928], [0.791585, 3.092405, 6.048538], [5.637021, 5.720113, 16.46456], [4.012957, 3.437848, 17.27122], [5.672744, 1.198331, 17.72173], [4.012916, -0.966713, 18.577754], [5.663445, 4.180233, 19.387665], [4.014823, 1.94522, 20.054784], [5.667854, -0.242961, 20.779695], [4.122782, 6.259807, 0.418793], [5.775814, 4.071626, 1.143704], [4.127191, 1.836613, 1.810823], [5.77772, 6.983559, 2.620734], [4.117892, 4.818515, 3.476759], [5.77768, 2.578999, 3.927269], [4.153615, 0.296733, 4.733928], [5.693851, 2.924441, 15.149951], [4.038101, 0.554519, 15.19056], [5.754008, 5.698879, 13.828199], [4.069546, 3.420771, 13.027837], [5.712558, 1.151519, 12.613244], [4.071147, 6.351472, 11.695096], [5.725621, 4.150055, 10.894097], [4.065015, 1.866792, 10.304392], [5.71949, -0.334626, 9.503392], [4.078078, 4.865328, 8.585244], [5.72109, 2.596075, 8.170651], [4.036629, 0.317967, 7.370289], [5.752535, 5.462327, 6.007928], [4.096785, 3.092405, 6.048538], [8.942221, 5.720113, 16.46456], [7.318157, 3.437848, 17.27122], [8.977944, 1.198331, 17.72173], [7.318116, -0.966713, 18.577754], [8.968645, 4.180233, 19.387665], [7.320023, 1.94522, 20.054784], [8.973054, -0.242961, 20.779695], [7.427982, 6.259807, 0.418793], [9.081014, 4.071626, 1.143704], [7.432391, 1.836613, 1.810823], [9.08292, 6.983559, 2.620734], [7.423092, 4.818515, 3.476759], [9.08288, 2.578999, 3.927269], [7.458815, 0.296733, 4.733928], [8.999051, 2.924441, 15.149951], [7.343301, 0.554519, 15.19056], [9.059208, 5.698879, 13.828199], [7.374746, 3.420771, 13.027837], [9.017758, 1.151519, 12.613244], [7.376347, 6.351472, 11.695096], [9.030821, 4.150055, 10.894097], [7.370215, 1.866792, 10.304392], [9.02469, -0.334626, 9.503392], [7.383278, 4.865328, 8.585244], [9.02629, 2.596075, 8.170651], [7.341829, 0.317967, 7.370289], [9.057735, 5.462327, 6.007928], [7.401985, 3.092405, 6.048538]]}, "relaxed_by_dft_angstrom": {"symbols": ["Ta", "Ta", "Ta", "Ta", "Ta", "Ta", "Ta", "Ta", "Ta", "Ta", "Ta", "Ta", "Ta", "Ta", "Ta", "Ta", "Ta", "Ta", "Ta", "Ta", "Ta", "Ta", "Ta", "Ta", "Ta", "Ta", "Ta", "Ta", "Ta", "Ta", "Ta", "Ta", "Ta", "Ta", "Ta", "Ta", "Ta", "Ta", "Ta", "Ta", "Ta", "Ta", "Ta", "Ta", "Ta", "Ta", "Ta", "Ta", "Ta", "Ta", "Ta", "Ta", "Ta", "Ta", "Ta", "Ta", "Ta", "Ta", "Ta", "Ta", "Ta", "Ta", "Ta", "Ta", "Ta", "Ta", "Ta", "Ta", "Ta", "Ta", "Ta", "Ta", "Ta", "Ta", "Ta", "Ta", "Ta", "Ta", "Ta", "Ta", "Ta", "Ta", "Ta", "Ta"], "cell": [[9.9156, 0.0, 0.0], [0.0, 7.390652, 0.0], [-0.110173, -1.354953, 21.16825]], "positions": [[2.364726, 5.75536, 16.463257], [0.719216, 3.47511, 17.212908], [2.372584, 1.212873, 17.732911], [0.716067, -0.950375, 18.573926], [2.365039, 4.183487, 19.363281], [0.711628, 1.952813, 20.061091], [2.363083, -0.239271, 20.784407], [0.817154, 6.256117, 0.414081], [2.468608, 4.064034, 1.137398], [0.815198, 1.833359, 1.835207], [2.464169, 6.967221, 2.624562], [0.807653, 4.803973, 3.465577], [2.461021, 2.541736, 3.985581], [0.815511, 0.261486, 4.735232], [2.391079, 2.833322, 15.153283], [0.73687, 0.506057, 15.173899], [2.424393, 5.732761, 13.83112], [0.758031, 3.450797, 13.090516], [2.407962, 1.176406, 12.5863], [0.762352, 6.370511, 11.702015], [2.417459, 4.134384, 10.928939], [0.762777, 1.882463, 10.269549], [2.417885, -0.353665, 9.496474], [0.772275, 4.84044, 8.612188], [2.422205, 2.56605, 8.107973], [0.755844, 0.284086, 7.367368], [2.443366, 5.51079, 6.024589], [0.789157, 3.183525, 6.045205], [5.669926, 5.75536, 16.463257], [4.024416, 3.47511, 17.212908], [5.677784, 1.212873, 17.732911], [4.021267, -0.950375, 18.573926], [5.670239, 4.183487, 19.363281], [4.016828, 1.952813, 20.061091], [5.668283, -0.239271, 20.784407], [4.122354, 6.256117, 0.414081], [5.773808, 4.064034, 1.137398], [4.120398, 1.833359, 1.835207], [5.769369, 6.967221, 2.624562], [4.112853, 4.803973, 3.465577], [5.766221, 2.541736, 3.985581], [4.120711, 0.261486, 4.735232], [5.696279, 2.833322, 15.153283], [4.04207, 0.506057, 15.173899], [5.729593, 5.732761, 13.83112], [4.063231, 3.450797, 13.090516], [5.713162, 1.176406, 12.5863], [4.067552, 6.370511, 11.702015], [5.722659, 4.134384, 10.928939], [4.067977, 1.882463, 10.269549], [5.723085, -0.353665, 9.496474], [4.077475, 4.84044, 8.612188], [5.727405, 2.56605, 8.107973], [4.061044, 0.284086, 7.367368], [5.748566, 5.51079, 6.024589], [4.094357, 3.183525, 6.045205], [8.975126, 5.75536, 16.463257], [7.329616, 3.47511, 17.212908], [8.982984, 1.212873, 17.732911], [7.326467, -0.950375, 18.573926], [8.975439, 4.183487, 19.363281], [7.322028, 1.952813, 20.061091], [8.973483, -0.239271, 20.784407], [7.427554, 6.256117, 0.414081], [9.079008, 4.064034, 1.137398], [7.425598, 1.833359, 1.835207], [9.074569, 6.967221, 2.624562], [7.418053, 4.803973, 3.465577], [9.071421, 2.541736, 3.985581], [7.425911, 0.261486, 4.735232], [9.001479, 2.833322, 15.153283], [7.34727, 0.506057, 15.173899], [9.034793, 5.732761, 13.83112], [7.368431, 3.450797, 13.090516], [9.018362, 1.176406, 12.5863], [7.372752, 6.370511, 11.702015], [9.027859, 4.134384, 10.928939], [7.373177, 1.882463, 10.269549], [9.028285, -0.353665, 9.496474], [7.382675, 4.84044, 8.612188], [9.032605, 2.56605, 8.107973], [7.366244, 0.284086, 7.367368], [9.053766, 5.51079, 6.024589], [7.399557, 3.183525, 6.045205]]}}, {"cell": "Σ5(210) tilt boundary with one Al", "site": "in place of one Ta, 0.1 Å from site 2, 12 neighbours at 2.73–3.30 Å and the next at 4.44", "energy_from_the_grain_eV": -0.622, "k_mesh": [3, 5, 2], "energy_eV": -825905.9409533906, "stress_GPa": [[1.1445, 0.004, -0.2116], [0.004, 1.3365, 0.2731], [-0.2116, 0.2731, 1.3913]], "total_site_moment_bohr_magnetons": 0.0, "start_made_by": "relaxation in the learned potential PET-OMat", "start_angstrom": {"symbols": ["Ta", "Ta", "Ta", "Ta", "Ta", "Ta", "Ta", "Ta", "Ta", "Ta", "Ta", "Ta", "Ta", "Ta", "Ta", "Ta", "Ta", "Ta", "Ta", "Ta", "Ta", "Ta", "Ta", "Ta", "Ta", "Ta", "Ta", "Al", "Ta", "Ta", "Ta", "Ta", "Ta", "Ta", "Ta", "Ta", "Ta", "Ta", "Ta", "Ta", "Ta", "Ta", "Ta", "Ta", "Ta", "Ta", "Ta", "Ta", "Ta", "Ta", "Ta", "Ta", "Ta", "Ta", "Ta", "Ta", "Ta", "Ta", "Ta", "Ta", "Ta", "Ta", "Ta", "Ta", "Ta", "Ta", "Ta", "Ta", "Ta", "Ta", "Ta", "Ta", "Ta", "Ta", "Ta", "Ta", "Ta", "Ta", "Ta", "Ta", "Ta", "Ta", "Ta", "Ta"], "cell": [[9.9156, 0.0, 0.0], [0.0, 7.390652, 0.0], [-0.110173, -1.354953, 21.16825]], "positions": [[2.343899, 5.751589, 16.46367], [0.7117, 3.468801, 17.221404], [2.365797, 1.205421, 17.742209], [0.705358, -0.960718, 18.589694], [2.35306, 4.174123, 19.376327], [0.700133, 1.944638, 20.079655], [2.350891, -0.248033, 20.798857], [0.803276, 6.2485, 0.426464], [2.450419, 4.05016, 1.173382], [0.796559, 1.825136, 1.86855], [2.440304, 6.957945, 2.648189], [0.796092, 4.799974, 3.501867], [2.430474, 2.538681, 4.017375], [0.771988, 0.281121, 4.727818], [2.395266, 2.836574, 15.155803], [0.742147, 0.505935, 15.173264], [2.458238, 5.729462, 13.827052], [0.778237, 3.439509, 13.081751], [2.424725, 1.161797, 12.585015], [0.783747, 6.355203, 11.68306], [2.437214, 4.107414, 10.910677], [0.788507, 1.860742, 10.246352], [2.434096, -0.374748, 9.45681], [0.78935, 4.830337, 8.602513], [2.437208, 2.569794, 8.091679], [0.810537, 0.331843, 7.349291], [2.449985, 5.620027, 6.070073], [0.793529, 3.375885, 6.051417], [5.650876, 5.74938, 16.464366], [4.016339, 3.468153, 17.220029], [5.67181, 1.205845, 17.74135], [4.010327, -0.958646, 18.583874], [5.658303, 4.174073, 19.375311], [4.001832, 1.944894, 20.074851], [5.654776, -0.246302, 20.800889], [4.105377, 6.244591, 0.430081], [5.759783, 4.053802, 1.146751], [4.107822, 1.825599, 1.848386], [5.751024, 6.957404, 2.634151], [4.092374, 4.79308, 3.480108], [5.747927, 2.545955, 4.012652], [4.076822, 0.291815, 4.734813], [5.702713, 2.830934, 15.15744], [4.045732, 0.503438, 15.18469], [5.764248, 5.72642, 13.828585], [4.081378, 3.441021, 13.088438], [5.729644, 1.16086, 12.58394], [4.085969, 6.349736, 11.683761], [5.744543, 4.108931, 10.934459], [4.099884, 1.85679, 10.271157], [5.748033, -0.371836, 9.482328], [4.089607, 4.823907, 8.620328], [5.755109, 2.568886, 8.094569], [4.112795, 0.32367, 7.365196], [5.750883, 5.53807, 6.050183], [4.078229, 3.249067, 6.053536], [8.957287, 5.749983, 16.463232], [7.322987, 3.467768, 17.220148], [8.978261, 1.204706, 17.741934], [7.3161, -0.959219, 18.583887], [8.963426, 4.173762, 19.376395], [7.313485, 1.944715, 20.07515], [8.959147, -0.248206, 20.798721], [7.416892, 6.244424, 0.43016], [9.069165, 4.050253, 1.173454], [7.401126, 1.82568, 1.848068], [9.062131, 6.957895, 2.647776], [7.415023, 4.792787, 3.479548], [9.065507, 2.538663, 4.01628], [7.381386, 0.292668, 4.734504], [9.009671, 2.834696, 15.156037], [7.353011, 0.501966, 15.182625], [9.071021, 5.727868, 13.827042], [7.391083, 3.440407, 13.088014], [9.035425, 1.161297, 12.584976], [7.396965, 6.350037, 11.684547], [9.05253, 4.107692, 10.910092], [7.391459, 1.856823, 10.271821], [9.062221, -0.374704, 9.457328], [7.404531, 4.824345, 8.619777], [9.072358, 2.570402, 8.093396], [7.42559, 0.321692, 7.365186], [9.049321, 5.620984, 6.069025], [7.425408, 3.24718, 6.052843]]}, "relaxed_by_dft_angstrom": {"symbols": ["Ta", "Ta", "Ta", "Ta", "Ta", "Ta", "Ta", "Ta", "Ta", "Ta", "Ta", "Ta", "Ta", "Ta", "Ta", "Ta", "Ta", "Ta", "Ta", "Ta", "Ta", "Ta", "Ta", "Ta", "Ta", "Ta", "Ta", "Al", "Ta", "Ta", "Ta", "Ta", "Ta", "Ta", "Ta", "Ta", "Ta", "Ta", "Ta", "Ta", "Ta", "Ta", "Ta", "Ta", "Ta", "Ta", "Ta", "Ta", "Ta", "Ta", "Ta", "Ta", "Ta", "Ta", "Ta", "Ta", "Ta", "Ta", "Ta", "Ta", "Ta", "Ta", "Ta", "Ta", "Ta", "Ta", "Ta", "Ta", "Ta", "Ta", "Ta", "Ta", "Ta", "Ta", "Ta", "Ta", "Ta", "Ta", "Ta", "Ta", "Ta", "Ta", "Ta", "Ta"], "cell": [[9.9156, 0.0, 0.0], [0.0, 7.390652, 0.0], [-0.110173, -1.354953, 21.16825]], "positions": [[2.371261, 5.755136, 16.470938], [0.722665, 3.471377, 17.217332], [2.373965, 1.205433, 17.737106], [0.717636, -0.960537, 18.588203], [2.363401, 4.173473, 19.375518], [0.711931, 1.948162, 20.076792], [2.362845, -0.247312, 20.794573], [0.817284, 6.2586, 0.419168], [2.464097, 4.050033, 1.16652], [0.814023, 1.818247, 1.85452], [2.462944, 6.968674, 2.638594], [0.80549, 4.804756, 3.489266], [2.455279, 2.560914, 3.980768], [0.814128, 0.278876, 4.734463], [2.393206, 2.834673, 15.156899], [0.741299, 0.502719, 15.146713], [2.415829, 5.716091, 13.835446], [0.760267, 3.429985, 13.082366], [2.416349, 1.165239, 12.582782], [0.765282, 6.369585, 11.709526], [2.41865, 4.120841, 10.918068], [0.769638, 1.866799, 10.254683], [2.423191, -0.356615, 9.492025], [0.778144, 4.842092, 8.606194], [2.421013, 2.584211, 8.126444], [0.767718, 0.306037, 7.372144], [2.435985, 5.569463, 6.038693], [0.791472, 3.300509, 6.051616], [5.673569, 5.745883, 16.4763], [4.027403, 3.465507, 17.221729], [5.680099, 1.203542, 17.734638], [4.021213, -0.961389, 18.585529], [5.671155, 4.173661, 19.372035], [4.012671, 1.947146, 20.073827], [5.668435, -0.246799, 20.800211], [4.117651, 6.246622, 0.429081], [5.773069, 4.060813, 1.146112], [4.138426, 1.821349, 1.839604], [5.768841, 6.957108, 2.630541], [4.113527, 4.793044, 3.465975], [5.762934, 2.544731, 4.024693], [4.101854, 0.300793, 4.745693], [5.69941, 2.825907, 15.161409], [4.045389, 0.502399, 15.157773], [5.72676, 5.724506, 13.841247], [4.06532, 3.436165, 13.091182], [5.718334, 1.168222, 12.578377], [4.069238, 6.357863, 11.702434], [5.726416, 4.12891, 10.938327], [4.094266, 1.870349, 10.273245], [5.729379, -0.364279, 9.496681], [4.082761, 4.826458, 8.629241], [5.735929, 2.569338, 8.084707], [4.059992, 0.328779, 7.367495], [5.74955, 5.519229, 6.040097], [4.054649, 3.226792, 6.056896], [8.975783, 5.755012, 16.470462], [7.333055, 3.465644, 17.221635], [8.986146, 1.205415, 17.736856], [7.329799, -0.961269, 18.585401], [8.979231, 4.1733, 19.375792], [7.326867, 1.947064, 20.07345], [8.974151, -0.247558, 20.794205], [7.431726, 6.246535, 0.428674], [9.08181, 4.050404, 1.16705], [7.405062, 1.821237, 1.838932], [9.073658, 6.969459, 2.63776], [7.416699, 4.792291, 3.466127], [9.074348, 2.559584, 3.977045], [7.435697, 0.304935, 4.745209], [9.005901, 2.835457, 15.156863], [7.35291, 0.503532, 15.158985], [9.034747, 5.715205, 13.834926], [7.371228, 3.43534, 13.090247], [9.020564, 1.164963, 12.582439], [7.377237, 6.357811, 11.701625], [9.03516, 4.120809, 10.918184], [7.360504, 1.870567, 10.272627], [9.036405, -0.357221, 9.490879], [7.385163, 4.827208, 8.628997], [9.04737, 2.585516, 8.123077], [7.397623, 0.324887, 7.366875], [9.06309, 5.570037, 6.040343], [7.444245, 3.226942, 6.051302]]}}, {"cell": "Σ5(210) tilt boundary with one Al", "site": "in place of one Ta, 0.3 Å from site 4, 12 neighbours at 2.70–3.28 Å and the next at 4.19", "energy_from_the_grain_eV": -0.525, "k_mesh": [3, 5, 2], "energy_eV": -825905.8481743123, "stress_GPa": [[1.5666, -0.0033, -0.1869], [-0.0033, 1.1941, 0.1444], [-0.1869, 0.1444, 0.9059]], "total_site_moment_bohr_magnetons": 0.0, "start_made_by": "relaxation in the learned potential PET-OMat", "start_angstrom": {"symbols": ["Ta", "Al", "Ta", "Ta", "Ta", "Ta", "Ta", "Ta", "Ta", "Ta", "Ta", "Ta", "Ta", "Ta", "Ta", "Ta", "Ta", "Ta", "Ta", "Ta", "Ta", "Ta", "Ta", "Ta", "Ta", "Ta", "Ta", "Ta", "Ta", "Ta", "Ta", "Ta", "Ta", "Ta", "Ta", "Ta", "Ta", "Ta", "Ta", "Ta", "Ta", "Ta", "Ta", "Ta", "Ta", "Ta", "Ta", "Ta", "Ta", "Ta", "Ta", "Ta", "Ta", "Ta", "Ta", "Ta", "Ta", "Ta", "Ta", "Ta", "Ta", "Ta", "Ta", "Ta", "Ta", "Ta", "Ta", "Ta", "Ta", "Ta", "Ta", "Ta", "Ta", "Ta", "Ta", "Ta", "Ta", "Ta", "Ta", "Ta", "Ta", "Ta", "Ta", "Ta"], "cell": [[9.9156, 0.0, 0.0], [0.0, 7.390652, 0.0], [-0.110173, -1.354953, 21.16825]], "positions": [[2.299718, 5.757698, 16.452839], [0.72203, 3.603514, 17.445863], [2.303581, 1.207593, 17.706408], [0.715243, -0.989428, 18.608585], [2.434658, 4.23499, 19.461661], [0.709333, 2.017632, 20.033754], [2.357701, -0.199484, 20.771207], [0.813679, 6.296165, 0.440728], [2.463482, 4.090968, 1.125293], [0.810445, 1.855769, 1.84649], [2.462152, 6.998981, 2.636685], [0.805447, 4.829205, 3.468898], [2.456991, 2.569145, 3.987416], [0.805186, 0.286526, 4.739893], [2.210865, 2.773078, 15.228303], [0.752641, 0.327874, 14.858613], [2.474057, 5.672816, 13.8229], [0.768168, 3.407916, 13.06444], [2.433891, 1.145313, 12.549065], [0.769973, 6.351818, 11.712484], [2.440967, 4.103882, 10.943946], [0.771139, 1.858534, 10.254969], [2.42549, -0.379981, 9.492465], [0.77689, 4.82319, 8.624174], [2.43221, 2.559248, 8.105366], [0.77715, 0.282444, 7.371968], [2.445228, 5.522143, 6.046427], [0.789538, 3.201576, 6.046767], [5.675035, 5.737081, 16.447498], [3.958993, 3.504988, 17.19918], [5.677232, 1.255337, 17.725912], [4.016558, -0.914842, 18.539703], [5.669817, 4.210394, 19.336653], [4.013226, 1.978615, 20.041491], [5.664457, -0.203125, 20.766152], [4.140426, 6.294733, 0.434386], [5.770391, 4.087547, 1.141055], [4.114147, 1.868012, 1.831721], [5.764921, 6.998662, 2.623539], [4.111178, 4.826632, 3.471357], [5.761578, 2.563696, 3.987753], [4.109494, 0.280907, 4.741777], [5.688735, 2.787663, 15.206875], [4.017695, 0.492073, 15.19102], [5.734639, 5.706478, 13.83004], [4.050883, 3.39949, 13.15666], [5.721606, 1.163518, 12.61087], [4.080701, 6.340595, 11.697232], [5.732471, 4.094377, 10.975234], [4.083022, 1.863824, 10.270302], [5.733179, -0.378405, 9.496721], [4.08692, 4.820642, 8.634205], [5.736794, 2.558041, 8.112017], [4.083903, 0.280881, 7.374439], [5.75005, 5.518747, 6.058315], [4.096877, 3.196393, 6.049979], [9.043982, 5.758568, 16.460313], [7.398931, 3.498932, 17.192787], [9.042218, 1.203891, 17.718067], [7.326521, -0.919137, 18.542604], [8.904094, 4.231723, 19.456542], [7.320085, 1.979586, 20.044933], [8.97164, -0.199572, 20.771127], [7.403864, 6.293666, 0.433809], [9.078697, 4.090813, 1.12606], [7.422261, 1.867515, 1.83175], [9.068386, 6.998899, 2.6366], [7.414965, 4.826998, 3.47124], [9.065318, 2.568903, 3.987188], [7.415428, 0.281171, 4.741501], [9.203344, 2.752781, 15.236462], [7.380473, 0.494301, 15.188447], [8.994647, 5.655062, 13.823947], [7.391009, 3.395985, 13.173662], [9.007207, 1.143628, 12.551734], [7.373331, 6.339408, 11.701373], [9.015238, 4.10241, 10.949293], [7.376969, 1.863948, 10.271259], [9.038922, -0.379937, 9.494836], [7.384811, 4.820581, 8.635866], [9.040911, 2.559281, 8.106977], [7.388209, 0.282369, 7.374355], [9.05523, 5.522663, 6.045495], [7.399955, 3.196694, 6.050506]]}, "relaxed_by_dft_angstrom": {"symbols": ["Ta", "Al", "Ta", "Ta", "Ta", "Ta", "Ta", "Ta", "Ta", "Ta", "Ta", "Ta", "Ta", "Ta", "Ta", "Ta", "Ta", "Ta", "Ta", "Ta", "Ta", "Ta", "Ta", "Ta", "Ta", "Ta", "Ta", "Ta", "Ta", "Ta", "Ta", "Ta", "Ta", "Ta", "Ta", "Ta", "Ta", "Ta", "Ta", "Ta", "Ta", "Ta", "Ta", "Ta", "Ta", "Ta", "Ta", "Ta", "Ta", "Ta", "Ta", "Ta", "Ta", "Ta", "Ta", "Ta", "Ta", "Ta", "Ta", "Ta", "Ta", "Ta", "Ta", "Ta", "Ta", "Ta", "Ta", "Ta", "Ta", "Ta", "Ta", "Ta", "Ta", "Ta", "Ta", "Ta", "Ta", "Ta", "Ta", "Ta", "Ta", "Ta", "Ta", "Ta"], "cell": [[9.9156, 0.0, 0.0], [0.0, 7.390652, 0.0], [-0.110173, -1.354953, 21.16825]], "positions": [[2.272257, 5.713862, 16.459563], [0.715377, 3.56677, 17.528812], [2.309066, 1.200934, 17.723819], [0.71633, -0.995076, 18.608032], [2.447905, 4.257762, 19.480246], [0.711776, 2.032744, 20.049504], [2.364792, -0.196709, 20.772945], [0.817021, 6.308206, 0.459279], [2.469314, 4.094789, 1.129111], [0.813814, 1.86166, 1.843285], [2.46484, 7.011124, 2.643057], [0.80719, 4.845848, 3.467453], [2.456507, 2.586434, 3.979387], [0.813396, 0.30914, 4.754202], [2.186466, 2.798633, 15.268995], [0.747616, 0.354332, 14.845134], [2.465207, 5.684766, 13.819958], [0.763293, 3.386399, 13.051596], [2.422216, 1.138546, 12.54954], [0.767025, 6.339181, 11.696046], [2.445594, 4.1009, 10.939525], [0.769584, 1.856148, 10.256962], [2.429858, -0.388287, 9.495342], [0.776941, 4.813011, 8.627737], [2.432323, 2.547868, 8.102744], [0.770406, 0.269085, 7.382773], [2.44349, 5.51471, 6.043048], [0.791315, 3.191429, 6.04652], [5.676368, 5.721839, 16.431243], [3.982466, 3.490305, 17.195345], [5.678247, 1.234422, 17.721521], [4.02418, -0.922835, 18.543318], [5.670074, 4.220641, 19.328446], [4.012576, 1.986145, 20.038542], [5.667314, -0.185318, 20.759895], [4.144727, 6.304585, 0.437685], [5.772687, 4.090869, 1.135153], [4.117815, 1.875298, 1.829762], [5.768839, 7.005514, 2.629836], [4.107616, 4.834573, 3.469784], [5.764713, 2.574548, 3.978838], [4.115697, 0.300062, 4.750073], [5.70197, 2.783101, 15.173955], [4.010945, 0.502585, 15.168152], [5.723251, 5.700536, 13.824345], [4.039837, 3.39912, 13.150037], [5.718376, 1.165783, 12.606754], [4.076424, 6.331126, 11.694911], [5.727897, 4.089634, 10.963494], [4.078185, 1.857242, 10.271298], [5.73029, -0.380463, 9.500853], [4.083831, 4.810662, 8.625241], [5.73447, 2.54616, 8.108634], [4.082087, 0.264743, 7.378943], [5.749704, 5.515255, 6.033882], [4.100282, 3.188697, 6.04251], [9.068418, 5.719564, 16.460996], [7.381522, 3.489273, 17.195499], [9.045242, 1.198396, 17.726505], [7.323759, -0.923035, 18.546873], [8.893706, 4.256489, 19.480634], [7.324029, 1.985742, 20.040646], [8.970102, -0.19698, 20.774419], [7.403503, 6.304182, 0.437728], [9.076668, 4.095416, 1.129394], [7.425669, 1.875169, 1.830074], [9.071825, 7.010756, 2.642824], [7.42193, 4.834724, 3.468548], [9.072921, 2.586512, 3.979342], [7.424709, 0.300773, 4.750517], [9.21066, 2.787418, 15.265752], [7.389146, 0.497753, 15.162004], [8.990517, 5.675904, 13.817899], [7.397268, 3.398001, 13.150319], [9.015406, 1.138164, 12.547331], [7.372188, 6.331537, 11.695455], [9.00785, 4.10076, 10.939584], [7.376357, 1.856077, 10.271311], [9.030134, -0.388239, 9.495194], [7.385679, 4.810844, 8.624891], [9.037081, 2.548347, 8.10303], [7.376154, 0.265618, 7.378836], [9.056115, 5.515681, 6.042841], [7.399082, 3.189328, 6.042913]]}}, {"cell": "Σ5(210) tilt boundary with one Al", "site": "in place of one Ta, 0.3 Å from site 4, 12 neighbours at 2.70–3.29 Å and the next at 4.19", "energy_from_the_grain_eV": -0.464, "k_mesh": [3, 5, 2], "energy_eV": -825905.7860846538, "stress_GPa": [[1.5233, 0.0103, -0.1781], [0.0103, 1.2682, 0.3597], [-0.1781, 0.3597, 0.8375]], "total_site_moment_bohr_magnetons": 0.0, "start_made_by": "relaxation in the learned potential PET-OMat", "start_angstrom": {"symbols": ["Ta", "Ta", "Ta", "Ta", "Ta", "Ta", "Ta", "Ta", "Ta", "Ta", "Ta", "Ta", "Ta", "Ta", "Ta", "Ta", "Ta", "Al", "Ta", "Ta", "Ta", "Ta", "Ta", "Ta", "Ta", "Ta", "Ta", "Ta", "Ta", "Ta", "Ta", "Ta", "Ta", "Ta", "Ta", "Ta", "Ta", "Ta", "Ta", "Ta", "Ta", "Ta", "Ta", "Ta", "Ta", "Ta", "Ta", "Ta", "Ta", "Ta", "Ta", "Ta", "Ta", "Ta", "Ta", "Ta", "Ta", "Ta", "Ta", "Ta", "Ta", "Ta", "Ta", "Ta", "Ta", "Ta", "Ta", "Ta", "Ta", "Ta", "Ta", "Ta", "Ta", "Ta", "Ta", "Ta", "Ta", "Ta", "Ta", "Ta", "Ta", "Ta", "Ta", "Ta"], "cell": [[9.9156, 0.0, 0.0], [0.0, 7.390652, 0.0], [-0.110173, -1.354953, 21.16825]], "positions": [[2.414315, 5.690382, 16.488017], [0.720597, 3.435773, 17.253497], [2.392251, 1.174046, 17.766972], [0.718306, -0.981866, 18.588547], [2.387114, 4.141434, 19.366064], [0.715278, 1.91554, 20.078277], [2.364362, -0.276821, 20.799024], [0.819409, 6.2239, 0.420524], [2.472656, 4.036416, 1.141097], [0.816256, 1.805941, 1.846171], [2.465675, 6.941954, 2.633091], [0.8101, 4.784156, 3.468077], [2.463897, 2.52503, 3.993134], [0.811789, 0.251844, 4.737513], [2.197936, 2.775132, 15.087096], [0.735906, 0.351347, 15.430762], [2.348563, 5.75479, 13.854712], [0.759912, 3.596774, 12.859524], [2.357322, 1.202807, 12.611394], [0.764075, 6.379209, 11.701833], [2.484697, 4.232469, 10.832111], [0.766502, 1.986263, 10.307663], [2.420638, -0.276594, 9.539986], [0.776628, 4.911812, 8.581081], [2.422006, 2.604641, 8.132901], [0.753164, 0.304283, 7.370811], [2.449829, 5.513448, 5.990828], [0.791833, 3.18621, 6.054933], [5.678494, 5.737298, 16.484442], [4.010832, 3.424612, 17.148614], [5.680846, 1.194253, 17.711676], [4.029836, -0.992547, 18.595243], [5.67058, 4.134711, 19.338701], [4.025848, 1.920582, 20.061638], [5.669246, -0.274557, 20.794894], [4.128634, 6.222409, 0.415122], [5.776007, 4.033487, 1.137005], [4.121983, 1.803843, 1.844993], [5.769785, 6.941062, 2.635474], [4.115749, 4.783347, 3.466129], [5.768265, 2.523651, 3.994159], [4.117621, 0.252655, 4.747431], [5.708711, 2.797625, 15.122689], [4.019223, 0.506694, 15.11446], [5.721639, 5.727497, 13.871299], [3.998545, 3.501309, 13.122484], [5.716318, 1.25231, 12.601761], [4.067381, 6.440288, 11.772547], [5.723542, 4.202273, 10.969133], [4.071233, 1.952417, 10.304237], [5.72571, -0.280249, 9.556869], [4.114471, 4.904513, 8.593272], [5.731417, 2.596426, 8.125246], [4.062121, 0.310044, 7.392033], [5.753325, 5.506352, 5.98446], [4.096698, 3.178978, 6.059061], [8.941468, 5.703802, 16.489784], [7.355412, 3.427189, 17.161329], [8.970419, 1.174235, 17.769612], [7.324202, -0.99196, 18.599482], [8.961324, 4.14194, 19.370359], [7.316942, 1.920584, 20.062482], [8.975974, -0.276311, 20.800738], [7.424333, 6.222515, 0.416206], [9.079617, 4.036222, 1.141519], [7.425477, 1.803852, 1.845109], [9.073999, 6.941635, 2.633267], [7.420331, 4.783074, 3.465971], [9.07259, 2.524032, 3.993206], [7.420571, 0.251508, 4.747713], [9.188859, 2.787582, 15.09201], [7.384497, 0.503863, 15.10877], [9.105352, 5.750631, 13.862613], [7.433445, 3.507054, 13.11724], [9.082791, 1.207458, 12.618558], [7.379157, 6.443988, 11.776661], [8.964765, 4.235153, 10.829856], [7.376492, 1.951014, 10.307067], [9.030475, -0.276287, 9.541285], [7.353502, 4.905711, 8.592042], [9.039725, 2.604581, 8.134495], [7.3629, 0.309189, 7.392877], [9.055822, 5.512469, 5.987927], [7.403889, 3.176875, 6.05953]]}, "relaxed_by_dft_angstrom": {"symbols": ["Ta", "Ta", "Ta", "Ta", "Ta", "Ta", "Ta", "Ta", "Ta", "Ta", "Ta", "Ta", "Ta", "Ta", "Ta", "Ta", "Ta", "Al", "Ta", "Ta", "Ta", "Ta", "Ta", "Ta", "Ta", "Ta", "Ta", "Ta", "Ta", "Ta", "Ta", "Ta", "Ta", "Ta", "Ta", "Ta", "Ta", "Ta", "Ta", "Ta", "Ta", "Ta", "Ta", "Ta", "Ta", "Ta", "Ta", "Ta", "Ta", "Ta", "Ta", "Ta", "Ta", "Ta", "Ta", "Ta", "Ta", "Ta", "Ta", "Ta", "Ta", "Ta", "Ta", "Ta", "Ta", "Ta", "Ta", "Ta", "Ta", "Ta", "Ta", "Ta", "Ta", "Ta", "Ta", "Ta", "Ta", "Ta", "Ta", "Ta", "Ta", "Ta", "Ta", "Ta"], "cell": [[9.9156, 0.0, 0.0], [0.0, 7.390652, 0.0], [-0.110173, -1.354953, 21.16825]], "positions": [[2.414027, 5.699012, 16.492315], [0.718224, 3.415527, 17.268675], [2.383709, 1.175866, 17.778667], [0.716383, -0.987095, 18.603791], [2.388801, 4.147723, 19.370212], [0.71324, 1.919795, 20.077085], [2.372803, -0.277629, 20.805561], [0.818259, 6.225324, 0.411286], [2.46971, 4.032633, 1.146001], [0.816174, 1.807689, 1.845577], [2.466315, 6.941204, 2.62282], [0.808579, 4.776978, 3.475377], [2.458906, 2.514598, 4.004993], [0.81561, 0.235054, 4.720193], [2.181987, 2.812672, 15.049953], [0.735063, 0.369307, 15.485393], [2.335889, 5.724008, 13.849514], [0.764119, 3.567392, 12.776911], [2.35205, 1.188766, 12.598353], [0.765875, 6.366264, 11.677388], [2.504405, 4.24028, 10.820001], [0.768592, 1.987105, 10.280481], [2.430992, -0.279775, 9.512313], [0.776566, 4.923248, 8.572978], [2.43263, 2.626422, 8.138706], [0.766865, 0.337022, 7.347582], [2.448282, 5.513066, 6.03583], [0.791817, 3.18572, 6.059238], [5.673981, 5.728282, 16.488187], [4.002594, 3.424241, 17.168458], [5.67926, 1.196824, 17.726691], [4.027647, -0.993918, 18.603405], [5.670024, 4.138591, 19.34946], [4.021028, 1.920789, 20.065402], [5.669209, -0.26977, 20.79598], [4.127235, 6.21914, 0.420353], [5.774502, 4.032491, 1.145436], [4.122006, 1.80835, 1.849209], [5.770712, 6.940058, 2.629212], [4.113034, 4.776725, 3.475639], [5.766357, 2.509546, 3.99814], [4.116855, 0.233467, 4.732402], [5.698486, 2.792028, 15.148195], [4.005954, 0.516974, 15.15337], [5.721984, 5.721255, 13.87669], [4.019817, 3.490638, 13.129284], [5.717611, 1.231577, 12.605575], [4.071369, 6.434746, 11.746419], [5.726121, 4.199647, 10.984526], [4.076411, 1.946387, 10.293397], [5.728581, -0.262683, 9.535797], [4.115582, 4.913474, 8.601193], [5.733622, 2.627223, 8.126529], [4.077409, 0.341153, 7.369454], [5.7517, 5.510194, 6.0316], [4.099057, 3.18541, 6.052948], [8.926341, 5.707436, 16.491085], [7.355673, 3.425945, 17.172164], [8.975387, 1.175154, 17.77708], [7.322318, -0.994335, 18.603541], [8.954374, 4.147708, 19.371196], [7.319956, 1.921627, 20.065391], [8.965433, -0.277876, 20.805941], [7.423526, 6.218922, 0.420658], [9.079068, 4.032017, 1.145708], [7.425056, 1.807696, 1.848459], [9.074166, 6.940869, 2.622982], [7.419164, 4.776206, 3.475495], [9.07431, 2.515234, 4.004124], [7.43185, 0.234029, 4.733443], [9.212016, 2.814985, 15.047106], [7.3877, 0.516058, 15.148821], [9.121185, 5.718282, 13.851091], [7.411079, 3.490737, 13.126967], [9.086025, 1.189448, 12.59936], [7.37467, 6.434026, 11.749791], [8.94702, 4.240901, 10.819163], [7.377587, 1.946484, 10.296155], [9.026722, -0.279001, 9.51498], [7.354029, 4.914024, 8.600168], [9.034965, 2.624706, 8.139837], [7.369927, 0.33752, 7.371034], [9.054274, 5.511819, 6.033565], [7.401565, 3.181562, 6.052972]]}}, {"cell": "Σ5(210) tilt boundary with one Al", "site": "interstitial, 10 neighbours at 2.55–3.08 Å and the next at 4.08", "energy_from_the_grain_eV": -0.169, "k_mesh": [3, 5, 2], "energy_eV": -835849.6758978595, "stress_GPa": [[-1.5473, -0.0029, -0.2081], [-0.0029, 0.0648, -0.4343], [-0.2081, -0.4343, -1.5329]], "total_site_moment_bohr_magnetons": 0.0, "start_made_by": "relaxation in the learned potential PET-OMat", "start_angstrom": {"symbols": ["Ta", "Ta", "Ta", "Ta", "Ta", "Ta", "Ta", "Ta", "Ta", "Ta", "Ta", "Ta", "Ta", "Ta", "Ta", "Ta", "Ta", "Ta", "Ta", "Ta", "Ta", "Ta", "Ta", "Ta", "Ta", "Ta", "Ta", "Ta", "Ta", "Ta", "Ta", "Ta", "Ta", "Ta", "Ta", "Ta", "Ta", "Ta", "Ta", "Ta", "Ta", "Ta", "Ta", "Ta", "Ta", "Ta", "Ta", "Ta", "Ta", "Ta", "Ta", "Ta", "Ta", "Ta", "Ta", "Ta", "Ta", "Ta", "Ta", "Ta", "Ta", "Ta", "Ta", "Ta", "Ta", "Ta", "Ta", "Ta", "Ta", "Ta", "Ta", "Ta", "Ta", "Ta", "Ta", "Ta", "Ta", "Ta", "Ta", "Ta", "Ta", "Ta", "Ta", "Ta", "Al"], "cell": [[9.9156, 0.0, 0.0], [0.0, 7.390652, 0.0], [-0.110173, -1.354953, 21.16825]], "positions": [[2.345583, 5.762929, 16.485673], [0.711884, 3.458459, 17.214915], [2.368285, 1.188882, 17.721476], [0.703388, -0.988551, 18.581451], [2.352732, 4.128887, 19.348008], [0.699297, 1.892681, 20.041702], [2.348866, -0.299108, 20.770916], [0.79816, 6.174277, 0.379073], [2.448768, 3.967275, 1.107258], [0.795683, 1.741346, 1.812461], [2.485873, 6.852971, 2.531763], [0.784351, 4.706399, 3.437935], [2.442984, 2.439501, 3.976119], [0.907389, 0.127226, 4.607167], [2.385659, 2.86203, 15.169355], [0.736043, 0.548798, 15.141898], [2.407877, 5.801784, 13.885322], [0.766475, 3.569122, 13.107949], [2.408418, 1.293268, 12.631608], [0.738505, 6.508538, 11.745883], [2.429336, 4.295407, 10.964389], [0.784377, 2.01817, 10.326615], [2.473396, -0.203591, 9.74089], [0.810884, 5.002383, 8.604443], [2.466271, 2.746369, 8.189317], [1.406522, 0.239519, 7.383096], [2.493073, 5.388328, 5.850592], [0.788662, 3.174709, 6.06322], [5.653592, 5.761836, 16.485925], [4.021599, 3.455856, 17.210143], [5.676828, 1.188907, 17.721351], [4.011474, -0.988359, 18.581649], [5.662066, 4.129057, 19.34795], [4.006605, 1.893311, 20.033834], [5.657092, -0.29922, 20.770918], [4.108556, 6.17215, 0.366748], [5.765787, 3.967293, 1.107318], [4.101492, 1.755168, 1.807081], [5.708961, 6.851736, 2.530414], [4.100269, 4.675415, 3.40658], [5.741836, 2.437346, 3.978161], [4.069011, 0.140939, 4.770121], [5.717085, 2.860765, 15.169417], [4.050742, 0.534732, 15.138487], [5.765682, 5.800799, 13.885998], [4.078848, 3.56495, 13.142468], [5.748082, 1.292961, 12.631624], [4.08527, 6.50619, 11.863697], [5.745708, 4.295199, 10.962756], [4.093084, 2.073912, 10.383612], [5.716845, -0.203563, 9.736021], [4.090747, 5.040975, 8.578758], [5.735181, 2.749316, 8.188629], [4.118977, 0.380678, 7.532241], [5.699376, 5.389745, 5.851299], [4.095739, 3.015333, 6.06878], [8.958625, 5.76643, 16.467492], [7.329451, 3.462277, 17.215012], [8.979497, 1.188807, 17.722082], [7.319722, -0.98851, 18.581272], [8.965345, 4.130415, 19.354022], [7.313591, 1.892702, 20.041769], [8.960544, -0.303699, 20.768909], [7.419743, 6.174062, 0.378653], [9.06481, 3.978168, 1.119443], [7.406095, 1.741089, 1.81292], [9.055667, 6.868214, 2.564869], [7.416489, 4.705278, 3.438944], [9.050599, 2.404154, 3.97486], [7.233965, 0.124468, 4.60325], [9.005925, 2.885277, 15.160911], [7.365831, 0.546042, 15.141057], [9.045908, 5.813299, 13.845413], [7.391912, 3.569342, 13.104193], [9.035655, 1.304024, 12.60267], [7.42845, 6.507223, 11.745144], [9.04619, 4.288958, 10.915227], [7.40039, 2.01769, 10.325865], [9.052066, -0.185816, 9.301097], [7.374655, 5.003484, 8.602866], [9.05833, 2.674276, 8.210958], [6.832264, 0.245841, 7.377748], [9.053582, 5.524226, 6.030064], [7.40492, 3.177563, 6.063375], [9.056878, 0.91603, 6.331545]]}, "relaxed_by_dft_angstrom": {"symbols": ["Ta", "Ta", "Ta", "Ta", "Ta", "Ta", "Ta", "Ta", "Ta", "Ta", "Ta", "Ta", "Ta", "Ta", "Ta", "Ta", "Ta", "Ta", "Ta", "Ta", "Ta", "Ta", "Ta", "Ta", "Ta", "Ta", "Ta", "Ta", "Ta", "Ta", "Ta", "Ta", "Ta", "Ta", "Ta", "Ta", "Ta", "Ta", "Ta", "Ta", "Ta", "Ta", "Ta", "Ta", "Ta", "Ta", "Ta", "Ta", "Ta", "Ta", "Ta", "Ta", "Ta", "Ta", "Ta", "Ta", "Ta", "Ta", "Ta", "Ta", "Ta", "Ta", "Ta", "Ta", "Ta", "Ta", "Ta", "Ta", "Ta", "Ta", "Ta", "Ta", "Ta", "Ta", "Ta", "Ta", "Ta", "Ta", "Ta", "Ta", "Ta", "Ta", "Ta", "Ta", "Al"], "cell": [[9.9156, 0.0, 0.0], [0.0, 7.390652, 0.0], [-0.110173, -1.354953, 21.16825]], "positions": [[2.357371, 5.688446, 16.457297], [0.717693, 3.398595, 17.244118], [2.372321, 1.136941, 17.726026], [0.708624, -1.036078, 18.562156], [2.36366, 4.09996, 19.359506], [0.709264, 1.857193, 20.046163], [2.361693, -0.338585, 20.765076], [0.813734, 6.153241, 0.37404], [2.460287, 3.944908, 1.109825], [0.814624, 1.714083, 1.798911], [2.498679, 6.832465, 2.548594], [0.807904, 4.677603, 3.426849], [2.463635, 2.428041, 3.955895], [0.906131, 0.11645, 4.619708], [2.378822, 2.87393, 15.185079], [0.73157, 0.560546, 15.179226], [2.393082, 5.864707, 13.861738], [0.748552, 3.637802, 13.142612], [2.398771, 1.356102, 12.630089], [0.72661, 6.565884, 11.726646], [2.412473, 4.354796, 10.981239], [0.782815, 2.082776, 10.341726], [2.468177, -0.147153, 9.74964], [0.807737, 5.055946, 8.591916], [2.473838, 2.816927, 8.241235], [1.391487, 0.31389, 7.387939], [2.491806, 5.321008, 5.80389], [0.785385, 3.061364, 6.094686], [5.667704, 5.685062, 16.454795], [4.024661, 3.397485, 17.239468], [5.676277, 1.138291, 17.727686], [4.020026, -1.032909, 18.564973], [5.668946, 4.100717, 19.358628], [4.014546, 1.855455, 20.037102], [5.666249, -0.338791, 20.762323], [4.119544, 6.150462, 0.370883], [5.776324, 3.944968, 1.107352], [4.116508, 1.720084, 1.801503], [5.726678, 6.830388, 2.539427], [4.110177, 4.643061, 3.402674], [5.756761, 2.426226, 3.95266], [4.111406, 0.125677, 4.754689], [5.712382, 2.870913, 15.184749], [4.04465, 0.543822, 15.183935], [5.747891, 5.865458, 13.860998], [4.064545, 3.631296, 13.174658], [5.731804, 1.354878, 12.632229], [4.070911, 6.562636, 11.857428], [5.732513, 4.355471, 10.977725], [4.076409, 2.132235, 10.404915], [5.689182, -0.144644, 9.740723], [4.081283, 5.094727, 8.555332], [5.701075, 2.818198, 8.244043], [4.077479, 0.394363, 7.500239], [5.709293, 5.322746, 5.801899], [4.104259, 2.948752, 6.078144], [8.974926, 5.690011, 16.419098], [7.331906, 3.399764, 17.245021], [8.984108, 1.138513, 17.73079], [7.331967, -1.032961, 18.554516], [8.973805, 4.097271, 19.357121], [7.321263, 1.85745, 20.045341], [8.971053, -0.338568, 20.758113], [7.428704, 6.151692, 0.371263], [9.077613, 3.951222, 1.118673], [7.420437, 1.71438, 1.796997], [9.075021, 6.844597, 2.540916], [7.41739, 4.676285, 3.423981], [9.068023, 2.420865, 3.932771], [7.30902, 0.109043, 4.598132], [9.000375, 2.892118, 15.175659], [7.358727, 0.552839, 15.20638], [9.026898, 5.904496, 13.795458], [7.378724, 3.638544, 13.139587], [9.021945, 1.378154, 12.614142], [7.41106, 6.563987, 11.723987], [9.03102, 4.35304, 10.919306], [7.37004, 2.083354, 10.342292], [9.033102, -0.127305, 9.262487], [7.356984, 5.061342, 8.587544], [9.043016, 2.724804, 8.278438], [6.762048, 0.325252, 7.360697], [9.059692, 5.486301, 5.93819], [7.410984, 3.070107, 6.092366], [9.046299, 0.897332, 6.36184]]}}], "run_times": ["r²SCAN equation of state in the DFT code (1 atoms): 13 s on 16 vCPUs (Intel Xeon).", "vibrations with the learned potential PET-OMat (128 atoms): 99 s on 16 vCPUs (AMD EPYC).", "search for sites, and vibrations, with the learned potential PET-OMat, 4 runs (80 to 128 atoms): 132 to 192 s each on 16 vCPUs (AMD EPYC).", "r²SCAN relaxation, 12 runs (80 to 128 atoms): 41 to 970 s each on 16 vCPUs (AMD EPYC, Intel Xeon).", "search for the boundary's structure with the learned potential PET-OMat, 3 runs (80 to 108 atoms): 35 to 61 s each on 16 vCPUs (AMD EPYC).", "r²SCAN relaxation, with no result: 5,845 s on 16 vCPUs (Intel Xeon)."]}